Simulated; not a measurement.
{"material": "Ga in Ni at 450 K", "family": "solutes at the grain boundaries of a chip's metals", "design": {"metal": "Ni", "solute": "Ga", "kelvin": 450}, "subject": "A solute's segregation to high-angle grain boundaries of a metal", "method": "The DFT code: r²SCAN with PAW at 420 eV and Gaussian smearing of 0.2 eV, extrapolated to none, with spin where the host is Ni, and a starting spin on solutes that may keep one. One solute lies in a cube of 108 atoms, or at one of three high-angle boundaries in a periodic bicrystal of 88 to 100. The learned potential PET-OMat (or PET-MAD, for O and F in Ni) picks up to four sites at each, and DFT relaxes them. The boundaries' widths, the harmonic vibrations and the thermal expansion come from such a potential. White and Coghlan's isotherm combines the sites. Each energy is corrected, from DFT's stress, for the strain that the cell would release if the grain could swell or the boundary widen. The boundary's stiffness is the potential's.", "check_against_measurements": {"summary": "Fourteen pairs, eleven in Cu or Ni and one each in Al, Pt and Nb, were compared with tracer diffusion, Auger spectra, microanalysis and boundary energies (among them Divinski and co-workers' on Ag, Bi, Ge and Ni in Cu), whose methods can differ by 0.3 eV, and by 0.9 for Fe in Cu. The change between two solutes, which was tested only in Cu and Ni, was 0.28 eV off, against 0.46 for predicting no change (in Cu alone, 0.27 against 0.34), with 17 of 18 large changes in the right direction, and our values were on average 0.2 eV too strong, and up to 0.5, or 0.7 for Co in Nb, a metal that isn't offered because one of our boundaries in it is unsound. The measured values were about 0.6 of ours, so the error grows with the strength, and none stronger than −1.1 eV was checked outside Fe. In Fe, which isn't offered, ten pairs did worse than predicting no change (0.55 against 0.35). Six more pairs, whose measurements are probably only bounds, came out 0.2 to 0.7 eV stronger than those, and nothing checks a solute in Ag, the deepest site or the added volume. The clean boundaries' energies, which the reports print, failed a check against hot metals (0.92 J/m² in Cu, against 0.63).", "properties": {"free energy of segregation to the boundaries": {"bar": "missed, with an error in a change of 0.28 eV on the fourteen pairs that we picked after seeing the measurements and before calculating, which is just at the bar and beats the 0.46 of predicting no change, and of 0.47 eV, with 12 of 18 large changes in the right direction, under the rules as first written, where predicting no change gives 0.39", "least_change_taken_as_resolved": "0.55 eV"}}, "failed": {"a clean boundary's energy": "an error in a change of 0.60 in the logarithm, against a bar of 0.30 and 0.50 for predicting no change"}}, "limits": "Three ordered boundaries stand for a polycrystal's. The sites fill independently, so solutes neither attract nor repel one another, beyond their own images 7 to 10 Å away. Whether the solute would dissolve or precipitate isn't tested. A site is set aside if the boundary rebuilds around it and stays so without the solute. In the small cell one grain can slide about 1 Å towards a solute. Such sites are kept, and their number is rough. A solute with no preference comes out near −0.05 eV, since the sites that are counted can make several monolayers. A solute with spin starts from one state in each cell, and no lower one is sought. In test cells of non-magnetic metals, of which only Cu's had a grain boundary, other starts lowered none by more than 0.13 eV, except Co in Au (0.7 eV).", "values": [{"property": "volume that one dissolved atom adds", "value": 2.24, "unit": "Å³"}, {"property": "free energy of segregation to the boundaries", "value": -0.23, "unit": "eV"}, {"property": "segregation energy at the deepest site that was calculated", "value": -0.244, "unit": "eV"}], "free_energy_of_segregation_eV_by_kelvin": {"400": -0.23, "500": -0.231, "600": -0.233, "700": -0.237, "800": -0.241, "900": -0.246}, "report": "Ni is fcc here, with a = 3.478 Å and a bulk modulus of 220 GPa, and is ferromagnetic, with 0.80 µB an atom.\nIn the grain, Ga (in place of one Ni, 12 neighbours at 2.48 Å and the next at 3.48) changes the volume by +2.24 Å³, or +21% of one Ni atom's. The learned potential PET-OMat relaxed that cell, and r²SCAN's forces on it were too small to ask for a further step.\nThe energy to move one Ga from the grain to each site, without vibrations, so that a negative one attracts it. The learned potential PET-OMat picked and first relaxed these sites, and r²SCAN in the DFT code relaxed them further wherever its forces asked for that. A site's number names a place in that clean boundary, and is the same for every solute in this metal. Its count can take in other sites that are nearly alike.\n  Σ5(210) tilt, clean 1.42 J/m² at 0 K:\n    -0.24 eV, counted as 7.4 sites/nm² (in place of one Ni, 0.0 Å from site 3, 12 neighbours at 2.55–2.63 Å and the next at 3.48)\n    -0.21 eV, counted as 14.8 sites/nm² (in place of one Ni, 0.0 Å from site 1, with like sites only 2.18 Å apart, 10 neighbours at 2.22–2.61 Å and the next at 3.36)\n    -0.14 eV, counted as 14.8 sites/nm² (in place of one Ni, 0.1 Å from site 2, 11 neighbours at 2.41–2.63 Å and the next at 3.19)\n  Σ9(221) tilt, clean 1.30 J/m² at 0 K:\n    -0.13 eV, counted as 11.0 sites/nm² (in place of one Ni, 0.0 Å from site 1, with like sites only 2.46 Å apart, 10 neighbours at 2.34–2.48 Å and the next at 3.37)\n    -0.12 eV, counted as 11.0 sites/nm² (in place of one Ni, 0.1 Å from site 3, with like sites only 2.46 Å apart, 11 neighbours at 2.43–2.57 Å and the next at 2.97)\n    -0.12 eV, counted as 11.0 sites/nm² (in place of one Ni, 0.1 Å from site 2, with like sites only 2.46 Å apart, 11 neighbours at 2.31–2.91 Å and the next at 3.36)\n  Σ5(100) twist, clean 1.24 J/m² at 0 K:\n    -0.24 eV, counted as 26.4 sites/nm² (in place of one Ni, 0.1 Å from site 1, with like sites only 2.27 Å apart, 10 neighbours at 2.30–2.57 Å and the next at 3.10)\n    -0.24 eV, counted as 6.6 sites/nm² (in place of one Ni, 0.0 Å from site 2, 12 neighbours at 2.55–2.57 Å and the next at 3.44)\n    -0.04 eV, counted as 26.4 sites/nm² (in place of one Ni, 0.0 Å from site 3, with like sites only 2.43 Å apart, 12 neighbours at 2.43–2.57 Å and the next at 3.42)\nTo the three boundaries together, at 450 K and a quarter of a monolayer, the free energy of segregation is -0.23 eV. It would be -0.24 without the vibrations and thermal expansion, which are the learned potential's, on the structures that it relaxed.", "cells": [{"cell": "clean grain", "dft_version": "0.2.0", "k_mesh": [6, 6, 6], "energy_eV": -631290.782181443, "stress_GPa": [[-0.0694, 0.0, 0.0], [0.0, -0.0694, -0.0], [0.0, -0.0, -0.0694]], "total_site_moment_bohr_magnetons": 86.29, "start_made_by": "the ideal lattice", "start_angstrom": {"symbols": ["Ni", "Ni", "Ni", "Ni", "Ni", "Ni", "Ni", "Ni", "Ni", "Ni", "Ni", "Ni", "Ni", "Ni", "Ni", "Ni", "Ni", "Ni", "Ni", "Ni", "Ni", "Ni", "Ni", "Ni", "Ni", "Ni", "Ni", "Ni", "Ni", "Ni", "Ni", "Ni", "Ni", "Ni", "Ni", "Ni", "Ni", "Ni", "Ni", "Ni", "Ni", "Ni", "Ni", "Ni", "Ni", "Ni", "Ni", "Ni", "Ni", "Ni", "Ni", "Ni", "Ni", "Ni", "Ni", "Ni", "Ni", "Ni", "Ni", "Ni", "Ni", "Ni", "Ni", "Ni", "Ni", "Ni", "Ni", "Ni", "Ni", "Ni", "Ni", "Ni", "Ni", "Ni", "Ni", "Ni", "Ni", "Ni", "Ni", "Ni", "Ni", "Ni", "Ni", "Ni", "Ni", "Ni", "Ni", "Ni", "Ni", "Ni", "Ni", "Ni", "Ni", "Ni", "Ni", "Ni", "Ni", "Ni", "Ni", "Ni", "Ni", "Ni", "Ni", "Ni", "Ni", "Ni", "Ni", "Ni"], "cell": [[10.4352, 0.0, 0.0], [0.0, 10.4352, 0.0], [0.0, 0.0, 10.4352]], "positions": [[0.0, 0.0, 0.0], [0.0, 1.7392, 1.7392], [1.7392, 0.0, 1.7392], [1.7392, 1.7392, 0.0], [0.0, 0.0, 3.4784], [0.0, 1.7392, 5.2176], [1.7392, 0.0, 5.2176], [1.7392, 1.7392, 3.4784], [0.0, 0.0, 6.9568], [0.0, 1.7392, 8.696], [1.7392, 0.0, 8.696], [1.7392, 1.7392, 6.9568], [0.0, 3.4784, 0.0], [0.0, 5.2176, 1.7392], [1.7392, 3.4784, 1.7392], [1.7392, 5.2176, 0.0], [0.0, 3.4784, 3.4784], [0.0, 5.2176, 5.2176], [1.7392, 3.4784, 5.2176], [1.7392, 5.2176, 3.4784], [0.0, 3.4784, 6.9568], [0.0, 5.2176, 8.696], [1.7392, 3.4784, 8.696], [1.7392, 5.2176, 6.9568], [0.0, 6.9568, 0.0], [0.0, 8.696, 1.7392], [1.7392, 6.9568, 1.7392], [1.7392, 8.696, 0.0], [0.0, 6.9568, 3.4784], [0.0, 8.696, 5.2176], [1.7392, 6.9568, 5.2176], [1.7392, 8.696, 3.4784], [0.0, 6.9568, 6.9568], [0.0, 8.696, 8.696], [1.7392, 6.9568, 8.696], [1.7392, 8.696, 6.9568], [3.4784, 0.0, 0.0], [3.4784, 1.7392, 1.7392], [5.2176, 0.0, 1.7392], [5.2176, 1.7392, 0.0], [3.4784, 0.0, 3.4784], [3.4784, 1.7392, 5.2176], [5.2176, 0.0, 5.2176], [5.2176, 1.7392, 3.4784], [3.4784, 0.0, 6.9568], [3.4784, 1.7392, 8.696], [5.2176, 0.0, 8.696], [5.2176, 1.7392, 6.9568], [3.4784, 3.4784, 0.0], [3.4784, 5.2176, 1.7392], [5.2176, 3.4784, 1.7392], [5.2176, 5.2176, 0.0], [3.4784, 3.4784, 3.4784], [3.4784, 5.2176, 5.2176], [5.2176, 3.4784, 5.2176], [5.2176, 5.2176, 3.4784], [3.4784, 3.4784, 6.9568], [3.4784, 5.2176, 8.696], [5.2176, 3.4784, 8.696], [5.2176, 5.2176, 6.9568], [3.4784, 6.9568, 0.0], [3.4784, 8.696, 1.7392], [5.2176, 6.9568, 1.7392], [5.2176, 8.696, 0.0], [3.4784, 6.9568, 3.4784], [3.4784, 8.696, 5.2176], [5.2176, 6.9568, 5.2176], [5.2176, 8.696, 3.4784], [3.4784, 6.9568, 6.9568], [3.4784, 8.696, 8.696], [5.2176, 6.9568, 8.696], [5.2176, 8.696, 6.9568], [6.9568, 0.0, 0.0], [6.9568, 1.7392, 1.7392], [8.696, 0.0, 1.7392], [8.696, 1.7392, 0.0], [6.9568, 0.0, 3.4784], [6.9568, 1.7392, 5.2176], [8.696, 0.0, 5.2176], [8.696, 1.7392, 3.4784], [6.9568, 0.0, 6.9568], [6.9568, 1.7392, 8.696], [8.696, 0.0, 8.696], [8.696, 1.7392, 6.9568], [6.9568, 3.4784, 0.0], [6.9568, 5.2176, 1.7392], [8.696, 3.4784, 1.7392], [8.696, 5.2176, 0.0], [6.9568, 3.4784, 3.4784], [6.9568, 5.2176, 5.2176], [8.696, 3.4784, 5.2176], [8.696, 5.2176, 3.4784], [6.9568, 3.4784, 6.9568], [6.9568, 5.2176, 8.696], [8.696, 3.4784, 8.696], [8.696, 5.2176, 6.9568], [6.9568, 6.9568, 0.0], [6.9568, 8.696, 1.7392], [8.696, 6.9568, 1.7392], [8.696, 8.696, 0.0], [6.9568, 6.9568, 3.4784], [6.9568, 8.696, 5.2176], [8.696, 6.9568, 5.2176], [8.696, 8.696, 3.4784], [6.9568, 6.9568, 6.9568], [6.9568, 8.696, 8.696], [8.696, 6.9568, 8.696], [8.696, 8.696, 6.9568]]}, "relaxed_by_dft_angstrom": {"symbols": ["Ni", "Ni", "Ni", "Ni", "Ni", "Ni", "Ni", "Ni", "Ni", "Ni", "Ni", "Ni", "Ni", "Ni", "Ni", "Ni", "Ni", "Ni", "Ni", "Ni", "Ni", "Ni", "Ni", "Ni", "Ni", "Ni", "Ni", "Ni", "Ni", "Ni", "Ni", "Ni", "Ni", "Ni", "Ni", "Ni", "Ni", "Ni", "Ni", "Ni", "Ni", "Ni", "Ni", "Ni", "Ni", "Ni", "Ni", "Ni", "Ni", "Ni", "Ni", "Ni", "Ni", "Ni", "Ni", "Ni", "Ni", "Ni", "Ni", "Ni", "Ni", "Ni", "Ni", "Ni", "Ni", "Ni", "Ni", "Ni", "Ni", "Ni", "Ni", "Ni", "Ni", "Ni", "Ni", "Ni", "Ni", "Ni", "Ni", "Ni", "Ni", "Ni", "Ni", "Ni", "Ni", "Ni", "Ni", "Ni", "Ni", "Ni", "Ni", "Ni", "Ni", "Ni", "Ni", "Ni", "Ni", "Ni", "Ni", "Ni", "Ni", "Ni", "Ni", "Ni", "Ni", "Ni", "Ni", "Ni"], "cell": [[10.4352, 0.0, 0.0], [0.0, 10.4352, 0.0], [0.0, 0.0, 10.4352]], "positions": [[-0.0, -0.0, -0.0], [-0.0, 1.7392, 1.7392], [1.7392, -0.0, 1.7392], [1.7392, 1.7392, -0.0], [-0.0, -0.0, 3.4784], [-0.0, 1.7392, 5.2176], [1.7392, -0.0, 5.2176], [1.7392, 1.7392, 3.4784], [-0.0, -0.0, 6.9568], [-0.0, 1.7392, 8.696], [1.7392, -0.0, 8.696], [1.7392, 1.7392, 6.9568], [-0.0, 3.4784, -0.0], [-0.0, 5.2176, 1.7392], [1.7392, 3.4784, 1.7392], [1.7392, 5.2176, -0.0], [-0.0, 3.4784, 3.4784], [-0.0, 5.2176, 5.2176], [1.7392, 3.4784, 5.2176], [1.7392, 5.2176, 3.4784], [-0.0, 3.4784, 6.9568], [-0.0, 5.2176, 8.696], [1.7392, 3.4784, 8.696], [1.7392, 5.2176, 6.9568], [-0.0, 6.9568, -0.0], [-0.0, 8.696, 1.7392], [1.7392, 6.9568, 1.7392], [1.7392, 8.696, -0.0], [-0.0, 6.9568, 3.4784], [-0.0, 8.696, 5.2176], [1.7392, 6.9568, 5.2176], [1.7392, 8.696, 3.4784], [-0.0, 6.9568, 6.9568], [-0.0, 8.696, 8.696], [1.7392, 6.9568, 8.696], [1.7392, 8.696, 6.9568], [3.4784, -0.0, -0.0], [3.4784, 1.7392, 1.7392], [5.2176, -0.0, 1.7392], [5.2176, 1.7392, -0.0], [3.4784, -0.0, 3.4784], [3.4784, 1.7392, 5.2176], [5.2176, -0.0, 5.2176], [5.2176, 1.7392, 3.4784], [3.4784, -0.0, 6.9568], [3.4784, 1.7392, 8.696], [5.2176, -0.0, 8.696], [5.2176, 1.7392, 6.9568], [3.4784, 3.4784, -0.0], [3.4784, 5.2176, 1.7392], [5.2176, 3.4784, 1.7392], [5.2176, 5.2176, -0.0], [3.4784, 3.4784, 3.4784], [3.4784, 5.2176, 5.2176], [5.2176, 3.4784, 5.2176], [5.2176, 5.2176, 3.4784], [3.4784, 3.4784, 6.9568], [3.4784, 5.2176, 8.696], [5.2176, 3.4784, 8.696], [5.2176, 5.2176, 6.9568], [3.4784, 6.9568, -0.0], [3.4784, 8.696, 1.7392], [5.2176, 6.9568, 1.7392], [5.2176, 8.696, -0.0], [3.4784, 6.9568, 3.4784], [3.4784, 8.696, 5.2176], [5.2176, 6.9568, 5.2176], [5.2176, 8.696, 3.4784], [3.4784, 6.9568, 6.9568], [3.4784, 8.696, 8.696], [5.2176, 6.9568, 8.696], [5.2176, 8.696, 6.9568], [6.9568, -0.0, -0.0], [6.9568, 1.7392, 1.7392], [8.696, -0.0, 1.7392], [8.696, 1.7392, -0.0], [6.9568, -0.0, 3.4784], [6.9568, 1.7392, 5.2176], [8.696, -0.0, 5.2176], [8.696, 1.7392, 3.4784], [6.9568, -0.0, 6.9568], [6.9568, 1.7392, 8.696], [8.696, -0.0, 8.696], [8.696, 1.7392, 6.9568], [6.9568, 3.4784, -0.0], [6.9568, 5.2176, 1.7392], [8.696, 3.4784, 1.7392], [8.696, 5.2176, -0.0], [6.9568, 3.4784, 3.4784], [6.9568, 5.2176, 5.2176], [8.696, 3.4784, 5.2176], [8.696, 5.2176, 3.4784], [6.9568, 3.4784, 6.9568], [6.9568, 5.2176, 8.696], [8.696, 3.4784, 8.696], [8.696, 5.2176, 6.9568], [6.9568, 6.9568, -0.0], [6.9568, 8.696, 1.7392], [8.696, 6.9568, 1.7392], [8.696, 8.696, -0.0], [6.9568, 6.9568, 3.4784], [6.9568, 8.696, 5.2176], [8.696, 6.9568, 5.2176], [8.696, 8.696, 3.4784], [6.9568, 6.9568, 6.9568], [6.9568, 8.696, 8.696], [8.696, 6.9568, 8.696], [8.696, 8.696, 6.9568]]}}, {"cell": "grain with one Ga", "site": "in place of one Ni, 12 neighbours at 2.48 Å and the next at 3.48", "energy_from_the_grain_eV": 0.0, "dft_version": "0.2.0", "k_mesh": [6, 6, 6], "energy_eV": -629236.62970628, "stress_GPa": [[-0.5034, -0.0, -0.0], [-0.0, -0.5034, -0.0], [-0.0, -0.0, -0.5034]], "total_site_moment_bohr_magnetons": 83.97, "start_made_by": "relaxation in the learned potential PET-OMat", "start_angstrom": {"symbols": ["Ga", "Ni", "Ni", "Ni", "Ni", "Ni", "Ni", "Ni", "Ni", "Ni", "Ni", "Ni", "Ni", "Ni", "Ni", "Ni", "Ni", "Ni", "Ni", "Ni", "Ni", "Ni", "Ni", "Ni", "Ni", "Ni", "Ni", "Ni", "Ni", "Ni", "Ni", "Ni", "Ni", "Ni", "Ni", "Ni", "Ni", "Ni", "Ni", "Ni", "Ni", "Ni", "Ni", "Ni", "Ni", "Ni", "Ni", "Ni", "Ni", "Ni", "Ni", "Ni", "Ni", "Ni", "Ni", "Ni", "Ni", "Ni", "Ni", "Ni", "Ni", "Ni", "Ni", "Ni", "Ni", "Ni", "Ni", "Ni", "Ni", "Ni", "Ni", "Ni", "Ni", "Ni", "Ni", "Ni", "Ni", "Ni", "Ni", "Ni", "Ni", "Ni", "Ni", "Ni", "Ni", "Ni", "Ni", "Ni", "Ni", "Ni", "Ni", "Ni", "Ni", "Ni", "Ni", "Ni", "Ni", "Ni", "Ni", "Ni", "Ni", "Ni", "Ni", "Ni", "Ni", "Ni", "Ni", "Ni"], "cell": [[10.4352, 0.0, 0.0], [0.0, 10.4352, 0.0], [0.0, 0.0, 10.4352]], "positions": [[0.001142, 0.002503, 0.005775], [0.001142, 1.757166, 1.760438], [1.755805, 0.002503, 1.760438], [1.755805, 1.757166, 0.005775], [0.001142, 0.002503, 3.487053], [0.001142, 1.743476, 5.223375], [1.742114, 0.002503, 5.223375], [1.742497, 1.743859, 3.487066], [0.001142, 0.002503, 6.959697], [0.001142, 1.757166, 8.686312], [1.755805, 0.002503, 8.686312], [1.742497, 1.743859, 6.959684], [0.001142, 3.483781, 0.005775], [0.001142, 5.220103, 1.746748], [1.742497, 3.483794, 1.747131], [1.742114, 5.220103, 0.005775], [0.001142, 3.489843, 3.493115], [0.001142, 5.220103, 5.223375], [1.743469, 3.482099, 5.223375], [1.743469, 5.220103, 3.485371], [0.001142, 3.489843, 6.953635], [0.001142, 5.220103, 8.700002], [1.742497, 3.483794, 8.69962], [1.743469, 5.220103, 6.961379], [0.001142, 6.956425, 0.005775], [0.001142, 8.68304, 1.760438], [1.742497, 6.956412, 1.747131], [1.755805, 8.68304, 0.005775], [0.001142, 6.950363, 3.493115], [0.001142, 8.69673, 5.223375], [1.743469, 6.958107, 5.223375], [1.742497, 8.696348, 3.487066], [0.001142, 6.950363, 6.953635], [0.001142, 8.68304, 8.686312], [1.742497, 6.956412, 8.69962], [1.742497, 8.696348, 6.959684], [3.482419, 0.002503, 0.005775], [3.482432, 1.743859, 1.747131], [5.218742, 0.002503, 1.746748], [5.218742, 1.743476, 0.005775], [3.488482, 0.002503, 3.493115], [3.480737, 1.744831, 5.223375], [5.218742, 0.002503, 5.223375], [5.218742, 1.744831, 3.485371], [3.488482, 0.002503, 6.953635], [3.482432, 1.743859, 8.69962], [5.218742, 0.002503, 8.700002], [5.218742, 1.744831, 6.961379], [3.488482, 3.489843, 0.005775], [3.480737, 5.220103, 1.748103], [5.218742, 3.482099, 1.748103], [5.218742, 5.220103, 0.005775], [3.479873, 3.481234, 3.484506], [3.481027, 5.220103, 5.223375], [5.218742, 3.482388, 5.223375], [5.218742, 5.220103, 3.48566], [3.479873, 3.481234, 6.962244], [3.480737, 5.220103, 8.698647], [5.218742, 3.482099, 8.698647], [5.218742, 5.220103, 6.96109], [3.488482, 6.950363, 0.005775], [3.482432, 8.696348, 1.747131], [5.218742, 6.958107, 1.748103], [5.218742, 8.69673, 0.005775], [3.479873, 6.958972, 3.484506], [3.480737, 8.695375, 5.223375], [5.218742, 6.957818, 5.223375], [5.218742, 8.695375, 3.485371], [3.479873, 6.958972, 6.962244], [3.482432, 8.696348, 8.69962], [5.218742, 6.958107, 8.698647], [5.218742, 8.695375, 6.961379], [6.955064, 0.002503, 0.005775], [6.955051, 1.743859, 1.747131], [8.681678, 0.002503, 1.760438], [8.681678, 1.757166, 0.005775], [6.949001, 0.002503, 3.493115], [6.956746, 1.744831, 5.223375], [8.695369, 0.002503, 5.223375], [8.694986, 1.743859, 3.487066], [6.949001, 0.002503, 6.953635], [6.955051, 1.743859, 8.69962], [8.681678, 0.002503, 8.686312], [8.694986, 1.743859, 6.959684], [6.949001, 3.489843, 0.005775], [6.956746, 5.220103, 1.748103], [8.694986, 3.483794, 1.747131], [8.695369, 5.220103, 0.005775], [6.95761, 3.481234, 3.484506], [6.956456, 5.220103, 5.223375], [8.694014, 3.482099, 5.223375], [8.694014, 5.220103, 3.485371], [6.95761, 3.481234, 6.962244], [6.956746, 5.220103, 8.698647], [8.694986, 3.483794, 8.69962], [8.694014, 5.220103, 6.961379], [6.949001, 6.950363, 0.005775], [6.955051, 8.696348, 1.747131], [8.694986, 6.956412, 1.747131], [8.681678, 8.68304, 0.005775], [6.95761, 6.958972, 3.484506], [6.956746, 8.695375, 5.223375], [8.694014, 6.958107, 5.223375], [8.694986, 8.696348, 3.487066], [6.95761, 6.958972, 6.962244], [6.955051, 8.696348, 8.69962], [8.694986, 6.956412, 8.69962], [8.694986, 8.696348, 6.959684]]}, "relaxed_by_dft_angstrom": {"symbols": ["Ga", "Ni", "Ni", "Ni", "Ni", "Ni", "Ni", "Ni", "Ni", "Ni", "Ni", "Ni", "Ni", "Ni", "Ni", "Ni", "Ni", "Ni", "Ni", "Ni", "Ni", "Ni", "Ni", "Ni", "Ni", "Ni", "Ni", "Ni", "Ni", "Ni", "Ni", "Ni", "Ni", "Ni", "Ni", "Ni", "Ni", "Ni", "Ni", "Ni", "Ni", "Ni", "Ni", "Ni", "Ni", "Ni", "Ni", "Ni", "Ni", "Ni", "Ni", "Ni", "Ni", "Ni", "Ni", "Ni", "Ni", "Ni", "Ni", "Ni", "Ni", "Ni", "Ni", "Ni", "Ni", "Ni", "Ni", "Ni", "Ni", "Ni", "Ni", "Ni", "Ni", "Ni", "Ni", "Ni", "Ni", "Ni", "Ni", "Ni", "Ni", "Ni", "Ni", "Ni", "Ni", "Ni", "Ni", "Ni", "Ni", "Ni", "Ni", "Ni", "Ni", "Ni", "Ni", "Ni", "Ni", "Ni", "Ni", "Ni", "Ni", "Ni", "Ni", "Ni", "Ni", "Ni", "Ni", "Ni"], "cell": [[10.4352, 0.0, 0.0], [0.0, 10.4352, 0.0], [0.0, 0.0, 10.4352]], "positions": [[0.001142, 0.002503, 0.005775], [0.001142, 1.757166, 1.760438], [1.755805, 0.002503, 1.760438], [1.755805, 1.757166, 0.005775], [0.001142, 0.002503, 3.487053], [0.001142, 1.743476, 5.223375], [1.742114, 0.002503, 5.223375], [1.742497, 1.743859, 3.487066], [0.001142, 0.002503, 6.959697], [0.001142, 1.757166, 8.686312], [1.755805, 0.002503, 8.686312], [1.742497, 1.743859, 6.959684], [0.001142, 3.483781, 0.005775], [0.001142, 5.220103, 1.746748], [1.742497, 3.483794, 1.747131], [1.742114, 5.220103, 0.005775], [0.001142, 3.489843, 3.493115], [0.001142, 5.220103, 5.223375], [1.743469, 3.482099, 5.223375], [1.743469, 5.220103, 3.485371], [0.001142, 3.489843, 6.953635], [0.001142, 5.220103, 8.700002], [1.742497, 3.483794, 8.69962], [1.743469, 5.220103, 6.961379], [0.001142, 6.956425, 0.005775], [0.001142, 8.68304, 1.760438], [1.742497, 6.956412, 1.747131], [1.755805, 8.68304, 0.005775], [0.001142, 6.950363, 3.493115], [0.001142, 8.69673, 5.223375], [1.743469, 6.958107, 5.223375], [1.742497, 8.696348, 3.487066], [0.001142, 6.950363, 6.953635], [0.001142, 8.68304, 8.686312], [1.742497, 6.956412, 8.69962], [1.742497, 8.696348, 6.959684], [3.48242, 0.002503, 0.005775], [3.482432, 1.743859, 1.747131], [5.218742, 0.002503, 1.746748], [5.218742, 1.743476, 0.005775], [3.488482, 0.002503, 3.493115], [3.480737, 1.744831, 5.223375], [5.218742, 0.002503, 5.223375], [5.218742, 1.744831, 3.485371], [3.488482, 0.002503, 6.953635], [3.482432, 1.743859, 8.69962], [5.218742, 0.002503, 8.700002], [5.218742, 1.744831, 6.961379], [3.488482, 3.489843, 0.005775], [3.480737, 5.220103, 1.748103], [5.218742, 3.482099, 1.748103], [5.218742, 5.220103, 0.005775], [3.479873, 3.481234, 3.484506], [3.481027, 5.220103, 5.223375], [5.218742, 3.482388, 5.223375], [5.218742, 5.220103, 3.48566], [3.479873, 3.481234, 6.962244], [3.480737, 5.220103, 8.698647], [5.218742, 3.482099, 8.698647], [5.218742, 5.220103, 6.96109], [3.488482, 6.950363, 0.005775], [3.482432, 8.696348, 1.747131], [5.218742, 6.958107, 1.748103], [5.218742, 8.69673, 0.005775], [3.479873, 6.958972, 3.484506], [3.480737, 8.695375, 5.223375], [5.218742, 6.957818, 5.223375], [5.218742, 8.695375, 3.485371], [3.479873, 6.958972, 6.962244], [3.482432, 8.696348, 8.69962], [5.218742, 6.958107, 8.698647], [5.218742, 8.695375, 6.961379], [6.955064, 0.002503, 0.005775], [6.955051, 1.743859, 1.747131], [8.681678, 0.002503, 1.760438], [8.681678, 1.757166, 0.005775], [6.949002, 0.002503, 3.493115], [6.956746, 1.744831, 5.223375], [8.695369, 0.002503, 5.223375], [8.694986, 1.743859, 3.487066], [6.949002, 0.002503, 6.953635], [6.955051, 1.743859, 8.69962], [8.681678, 0.002503, 8.686312], [8.694986, 1.743859, 6.959684], [6.949002, 3.489843, 0.005775], [6.956746, 5.220103, 1.748103], [8.694986, 3.483794, 1.747131], [8.695369, 5.220103, 0.005775], [6.95761, 3.481234, 3.484506], [6.956457, 5.220103, 5.223375], [8.694014, 3.482099, 5.223375], [8.694014, 5.220103, 3.485371], [6.95761, 3.481234, 6.962244], [6.956746, 5.220103, 8.698647], [8.694986, 3.483794, 8.69962], [8.694014, 5.220103, 6.961379], [6.949002, 6.950363, 0.005775], [6.955051, 8.696348, 1.747131], [8.694986, 6.956412, 1.747131], [8.681678, 8.68304, 0.005775], [6.95761, 6.958972, 3.484506], [6.956746, 8.695375, 5.223375], [8.694014, 6.958107, 5.223375], [8.694986, 8.696348, 3.487066], [6.95761, 6.958972, 6.962244], [6.955051, 8.696348, 8.69962], [8.694986, 6.956412, 8.69962], [8.694986, 8.696348, 6.959684]]}}, {"cell": "clean Σ5(210) tilt boundary", "dft_version": "0.2.0", "k_mesh": [5, 4, 2], "energy_eV": -514375.4687607335, "stress_GPa": [[2.1371, 0.0001, -0.1348], [0.0001, 3.2277, -0.0637], [-0.1348, -0.0637, -0.5934]], "total_site_moment_bohr_magnetons": 72.12, "start_made_by": "relaxation in the learned potential PET-OMat", "start_angstrom": {"symbols": ["Ni", "Ni", "Ni", "Ni", "Ni", "Ni", "Ni", "Ni", "Ni", "Ni", "Ni", "Ni", "Ni", "Ni", "Ni", "Ni", "Ni", "Ni", "Ni", "Ni", "Ni", "Ni", "Ni", "Ni", "Ni", "Ni", "Ni", "Ni", "Ni", "Ni", "Ni", "Ni", "Ni", "Ni", "Ni", "Ni", "Ni", "Ni", "Ni", "Ni", "Ni", "Ni", "Ni", "Ni", "Ni", "Ni", "Ni", "Ni", "Ni", "Ni", "Ni", "Ni", "Ni", "Ni", "Ni", "Ni", "Ni", "Ni", "Ni", "Ni", "Ni", "Ni", "Ni", "Ni", "Ni", "Ni", "Ni", "Ni", "Ni", "Ni", "Ni", "Ni", "Ni", "Ni", "Ni", "Ni", "Ni", "Ni", "Ni", "Ni", "Ni", "Ni", "Ni", "Ni", "Ni", "Ni", "Ni", "Ni"], "cell": [[6.9568, 0.0, 0.0], [0.0, 7.777939, -0.0], [-0.028987, 1.490772, 17.769768]], "positions": [[1.725689, 1.976491, 14.00694], [3.465594, 3.524766, 14.529342], [1.725414, 5.067471, 15.390601], [1.724205, 2.766764, 16.230009], [3.46329, 4.294978, 16.908952], [6.940482, 1.99427, 17.748361], [1.750888, 2.046204, 0.839851], [3.490792, 3.594479, 1.362253], [3.485547, 1.214253, 2.464736], [1.741833, 2.018969, 4.109696], [1.741341, 7.460923, 3.548519], [6.948535, 8.245686, 12.904457], [1.735941, 1.999016, 11.820674], [3.474649, 3.552001, 11.259497], [3.475516, 1.204352, 10.425096], [1.737266, 2.798121, 9.601908], [1.737673, 8.230225, 8.861344], [3.477462, 2.002513, 8.084547], [1.73902, 3.568457, 7.284646], [1.739609, 1.229714, 6.507849], [3.479215, 2.772849, 5.767285], [3.480165, 0.477648, 4.944097], [3.464889, 5.86546, 14.00694], [5.204794, 7.413736, 14.529342], [3.464614, 8.956441, 15.390601], [3.463405, 6.655733, 16.230009], [5.20249, 8.183947, 16.908952], [1.722882, 5.88324, 17.748361], [3.490088, 5.935173, 0.839851], [5.229992, 7.483448, 1.362253], [5.224747, 5.103223, 2.464736], [3.481033, 5.907939, 4.109696], [3.480541, 3.571954, 3.548519], [1.730935, 4.356716, 12.904457], [3.475141, 5.887986, 11.820674], [5.213849, 7.44097, 11.259497], [5.214716, 5.093322, 10.425096], [3.476466, 6.68709, 9.601908], [3.476873, 4.341256, 8.861344], [5.216662, 5.891482, 8.084547], [3.47822, 7.457426, 7.284646], [3.478809, 5.118683, 6.507849], [5.218415, 6.661819, 5.767285], [5.219365, 4.366617, 4.944097], [5.204089, 1.976491, 14.00694], [6.943994, 3.524766, 14.529342], [5.203814, 5.067471, 15.390601], [5.202605, 2.766764, 16.230009], [6.94169, 4.294978, 16.908952], [3.462082, 1.99427, 17.748361], [5.229288, 2.046204, 0.839851], [6.969192, 3.594479, 1.362253], [6.963947, 1.214253, 2.464736], [5.220233, 2.018969, 4.109696], [5.219741, 7.460923, 3.548519], [3.470135, 8.245686, 12.904457], [5.214341, 1.999016, 11.820674], [6.953049, 3.552001, 11.259497], [6.953916, 1.204352, 10.425096], [5.215666, 2.798121, 9.601908], [5.216073, 8.230225, 8.861344], [6.955862, 2.002513, 8.084547], [5.21742, 3.568457, 7.284646], [5.218009, 1.229714, 6.507849], [6.957615, 2.772849, 5.767285], [6.958565, 0.477648, 4.944097], [6.943289, 5.86546, 14.00694], [1.726394, 7.413736, 14.529342], [6.943014, 8.956441, 15.390601], [6.941805, 6.655733, 16.230009], [1.72409, 8.183947, 16.908952], [5.201282, 5.88324, 17.748361], [6.968488, 5.935173, 0.839851], [1.751592, 7.483448, 1.362253], [1.746347, 5.103223, 2.464736], [6.959433, 5.907939, 4.109696], [6.958941, 3.571954, 3.548519], [5.209335, 4.356716, 12.904457], [6.953541, 5.887986, 11.820674], [1.735449, 7.44097, 11.259497], [1.736316, 5.093322, 10.425096], [6.954866, 6.68709, 9.601908], [6.955273, 4.341256, 8.861344], [1.738262, 5.891482, 8.084547], [6.95662, 7.457426, 7.284646], [6.957209, 5.118683, 6.507849], [1.740015, 6.661819, 5.767285], [1.740965, 4.366617, 4.944097]]}, "relaxed_by_dft_angstrom": {"symbols": ["Ni", "Ni", "Ni", "Ni", "Ni", "Ni", "Ni", "Ni", "Ni", "Ni", "Ni", "Ni", "Ni", "Ni", "Ni", "Ni", "Ni", "Ni", "Ni", "Ni", "Ni", "Ni", "Ni", "Ni", "Ni", "Ni", "Ni", "Ni", "Ni", "Ni", "Ni", "Ni", "Ni", "Ni", "Ni", "Ni", "Ni", "Ni", "Ni", "Ni", "Ni", "Ni", "Ni", "Ni", "Ni", "Ni", "Ni", "Ni", "Ni", "Ni", "Ni", "Ni", "Ni", "Ni", "Ni", "Ni", "Ni", "Ni", "Ni", "Ni", "Ni", "Ni", "Ni", "Ni", "Ni", "Ni", "Ni", "Ni", "Ni", "Ni", "Ni", "Ni", "Ni", "Ni", "Ni", "Ni", "Ni", "Ni", "Ni", "Ni", "Ni", "Ni", "Ni", "Ni", "Ni", "Ni", "Ni", "Ni"], "cell": [[6.9568, 0.0, 0.0], [0.0, 7.777939, 0.0], [-0.028987, 1.490772, 17.769768]], "positions": [[1.725985, 1.972552, 14.000252], [3.465675, 3.532944, 14.53777], [1.725301, 5.07047, 15.395501], [1.724402, 2.764962, 16.223142], [3.463093, 4.296779, 16.915819], [6.940594, 1.991271, 17.74346], [1.750807, 2.038026, 0.831423], [3.490496, 3.598417, 1.368941], [3.485881, 1.221099, 2.466996], [1.742325, 2.009432, 4.12137], [1.741879, 7.462393, 3.549347], [6.948201, 8.238841, 12.902197], [1.735403, 1.997546, 11.819846], [3.474157, 3.561537, 11.247823], [3.475233, 1.210341, 10.416541], [1.736974, 2.797215, 9.600503], [1.737571, 8.229402, 8.856808], [3.477402, 2.004237, 8.085435], [1.739079, 3.566733, 7.283758], [1.739711, 1.230537, 6.512385], [3.479508, 2.773755, 5.76869], [3.480449, 0.471659, 4.952652], [3.465185, 5.861522, 14.000252], [5.204875, 7.421913, 14.53777], [3.464501, 8.95944, 15.395501], [3.463602, 6.653932, 16.223142], [5.202293, 8.185749, 16.915819], [1.722994, 5.880241, 17.74346], [3.490007, 5.926995, 0.831423], [5.229696, 7.487387, 1.368941], [5.225081, 5.110068, 2.466996], [3.481525, 5.898402, 4.12137], [3.481079, 3.573424, 3.549347], [1.730601, 4.349871, 12.902197], [3.474603, 5.886515, 11.819846], [5.213357, 7.450507, 11.247823], [5.214433, 5.09931, 10.416541], [3.476174, 6.686184, 9.600503], [3.476771, 4.340433, 8.856808], [5.216602, 5.893207, 8.085435], [3.478279, 7.455702, 7.283758], [3.478911, 5.119506, 6.512385], [5.218708, 6.662724, 5.76869], [5.219649, 4.360629, 4.952652], [5.204385, 1.972552, 14.000252], [6.944075, 3.532944, 14.53777], [5.203701, 5.07047, 15.395501], [5.202802, 2.764962, 16.223142], [6.941493, 4.296779, 16.915819], [3.462194, 1.991271, 17.74346], [5.229207, 2.038026, 0.831423], [6.968896, 3.598417, 1.368941], [6.964281, 1.221099, 2.466996], [5.220725, 2.009432, 4.12137], [5.220279, 7.462393, 3.549347], [3.469801, 8.238841, 12.902197], [5.213803, 1.997546, 11.819846], [6.952557, 3.561537, 11.247823], [6.953633, 1.210341, 10.416541], [5.215374, 2.797215, 9.600503], [5.215971, 8.229402, 8.856808], [6.955802, 2.004237, 8.085435], [5.217479, 3.566733, 7.283758], [5.218111, 1.230537, 6.512385], [6.957908, 2.773755, 5.76869], [6.958849, 0.471659, 4.952652], [6.943585, 5.861522, 14.000252], [1.726475, 7.421913, 14.53777], [6.942901, 8.95944, 15.395501], [6.942002, 6.653932, 16.223142], [1.723893, 8.185749, 16.915819], [5.201394, 5.880241, 17.74346], [6.968407, 5.926995, 0.831423], [1.751296, 7.487387, 1.368941], [1.746681, 5.110068, 2.466996], [6.959925, 5.898402, 4.12137], [6.959479, 3.573424, 3.549347], [5.209001, 4.349871, 12.902197], [6.953003, 5.886515, 11.819846], [1.734957, 7.450507, 11.247823], [1.736033, 5.09931, 10.416541], [6.954574, 6.686184, 9.600503], [6.955171, 4.340433, 8.856808], [1.738202, 5.893207, 8.085435], [6.956679, 7.455702, 7.283758], [6.957311, 5.119506, 6.512385], [1.740308, 6.662724, 5.76869], [1.741249, 4.360629, 4.952652]]}}, {"cell": "Σ5(210) tilt boundary with one Ga", "site": "in place of one Ni, 0.0 Å from site 3, 12 neighbours at 2.55–2.63 Å and the next at 3.48", "energy_from_the_grain_eV": -0.236, "dft_version": "0.2.0", "k_mesh": [5, 4, 2], "energy_eV": -512321.55177353683, "stress_GPa": [[1.6307, 0.0003, -0.1308], [0.0003, 2.7794, -0.0675], [-0.1308, -0.0675, -1.1274]], "total_site_moment_bohr_magnetons": 69.89, "start_made_by": "relaxation in the learned potential PET-OMat", "start_angstrom": {"symbols": ["Ni", "Ni", "Ni", "Ni", "Ni", "Ni", "Ni", "Ni", "Ni", "Ni", "Ni", "Ni", "Ni", "Ni", "Ni", "Ni", "Ni", "Ni", "Ni", "Ni", "Ni", "Ni", "Ni", "Ni", "Ni", "Ni", "Ni", "Ni", "Ni", "Ni", "Ni", "Ni", "Ni", "Ni", "Ni", "Ni", "Ni", "Ni", "Ni", "Ni", "Ni", "Ni", "Ni", "Ni", "Ni", "Ni", "Ni", "Ni", "Ni", "Ni", "Ni", "Ni", "Ni", "Ni", "Ni", "Ga", "Ni", "Ni", "Ni", "Ni", "Ni", "Ni", "Ni", "Ni", "Ni", "Ni", "Ni", "Ni", "Ni", "Ni", "Ni", "Ni", "Ni", "Ni", "Ni", "Ni", "Ni", "Ni", "Ni", "Ni", "Ni", "Ni", "Ni", "Ni", "Ni", "Ni", "Ni", "Ni"], "cell": [[6.9568, 0.0, 0.0], [0.0, 7.777939, 0.0], [-0.028987, 1.490772, 17.769768]], "positions": [[1.702075, 1.990371, 14.013052], [3.465672, 3.528219, 14.554699], [1.723522, 5.073328, 15.408011], [1.724406, 2.771636, 16.241213], [3.463379, 4.304013, 16.926491], [6.940746, 1.999571, 17.757187], [1.748829, 2.049493, 0.84902], [3.489868, 3.609679, 1.374757], [3.484885, 1.226014, 2.476588], [1.741682, 2.010715, 4.124502], [1.741964, 7.461826, 3.556906], [6.948339, 8.240153, 12.9093], [1.711092, 2.006844, 11.819149], [3.474577, 3.549578, 11.245753], [3.475919, 1.220487, 10.406243], [1.73711, 2.794586, 9.595393], [1.738722, 8.228765, 8.850461], [3.477542, 2.005998, 8.077099], [1.738707, 3.566856, 7.281738], [1.739054, 1.230901, 6.510783], [3.479452, 2.774698, 5.76958], [3.479998, 0.472725, 4.956616], [3.464931, 5.848386, 14.012709], [5.211844, 7.422584, 14.569148], [3.464418, 8.978242, 15.417426], [3.46383, 6.660356, 16.233819], [5.200582, 8.193887, 16.933687], [1.723854, 5.889548, 17.753665], [3.490136, 5.937949, 0.843436], [5.22966, 7.498867, 1.380041], [5.222909, 5.113584, 2.475409], [3.481338, 5.899082, 4.12739], [3.480213, 3.57403, 3.553819], [1.726701, 4.348752, 12.908601], [3.474748, 5.867887, 11.818587], [5.221802, 7.444183, 11.229741], [5.215638, 5.0942, 10.415977], [3.476278, 6.683968, 9.60111], [3.476872, 4.337722, 8.857472], [5.215798, 5.891918, 8.086445], [3.4782, 7.455604, 7.284711], [3.478925, 5.119525, 6.515763], [5.21829, 6.662202, 5.772331], [5.219374, 4.361853, 4.954839], [5.227958, 1.990748, 14.012735], [6.944134, 3.552794, 14.564076], [5.205486, 5.073229, 15.407772], [5.20314, 2.771453, 16.241445], [6.941503, 4.303097, 16.934359], [3.462414, 2.006149, 17.764315], [5.230956, 2.04958, 0.849573], [6.968991, 3.612959, 1.377901], [6.964603, 1.224394, 2.476884], [5.220524, 2.010767, 4.124027], [5.218559, 7.462343, 3.556954], [3.469563, 8.23015, 12.908016], [5.238636, 2.007229, 11.818974], [6.953037, 3.573658, 11.233333], [6.953908, 1.205656, 10.405211], [5.215337, 2.794799, 9.595426], [5.215079, 8.228557, 8.850693], [6.955812, 2.002662, 8.083411], [5.217786, 3.567038, 7.281847], [5.218602, 1.230726, 6.510715], [6.957659, 2.774044, 5.770564], [6.958649, 0.472123, 4.955376], [6.943215, 5.868958, 14.006987], [1.719394, 7.422491, 14.569596], [6.942566, 8.962903, 15.41834], [6.941875, 6.655504, 16.244408], [1.725623, 8.193823, 16.93363], [5.200807, 5.889166, 17.753969], [6.968073, 5.938361, 0.847839], [1.750925, 7.49861, 1.379754], [1.748099, 5.114357, 2.475938], [6.959365, 5.899703, 4.124193], [6.95873, 3.573735, 3.554785], [5.212929, 4.34825, 12.908583], [6.95298, 5.885395, 11.824371], [1.727288, 7.44374, 11.229174], [1.735483, 5.093703, 10.416238], [6.954779, 6.677397, 9.59158], [6.955477, 4.337852, 8.85004], [1.739079, 5.891726, 8.086426], [6.956641, 7.455387, 7.282252], [6.957199, 5.120064, 6.512279], [1.740505, 6.662192, 5.772359], [1.740981, 4.362096, 4.954856]]}, "relaxed_by_dft_angstrom": {"symbols": ["Ni", "Ni", "Ni", "Ni", "Ni", "Ni", "Ni", "Ni", "Ni", "Ni", "Ni", "Ni", "Ni", "Ni", "Ni", "Ni", "Ni", "Ni", "Ni", "Ni", "Ni", "Ni", "Ni", "Ni", "Ni", "Ni", "Ni", "Ni", "Ni", "Ni", "Ni", "Ni", "Ni", "Ni", "Ni", "Ni", "Ni", "Ni", "Ni", "Ni", "Ni", "Ni", "Ni", "Ni", "Ni", "Ni", "Ni", "Ni", "Ni", "Ni", "Ni", "Ni", "Ni", "Ni", "Ni", "Ga", "Ni", "Ni", "Ni", "Ni", "Ni", "Ni", "Ni", "Ni", "Ni", "Ni", "Ni", "Ni", "Ni", "Ni", "Ni", "Ni", "Ni", "Ni", "Ni", "Ni", "Ni", "Ni", "Ni", "Ni", "Ni", "Ni", "Ni", "Ni", "Ni", "Ni", "Ni", "Ni"], "cell": [[6.9568, 0.0, 0.0], [0.0, 7.777939, 0.0], [-0.028987, 1.490772, 17.769768]], "positions": [[1.696816, 1.991044, 14.011104], [3.465447, 3.526625, 14.54628], [1.725705, 5.07233, 15.405684], [1.725466, 2.77155, 16.241525], [3.462918, 4.300592, 16.925256], [6.940309, 1.999775, 17.757477], [1.750505, 2.047106, 0.849567], [3.490314, 3.606159, 1.375072], [3.485842, 1.223905, 2.474333], [1.742515, 2.013522, 4.122331], [1.741555, 7.464301, 3.557566], [6.948146, 8.244686, 12.909442], [1.704837, 2.008049, 11.822865], [3.474305, 3.547113, 11.253486], [3.475533, 1.223048, 10.41443], [1.739142, 2.79492, 9.596666], [1.739317, 8.229689, 8.850912], [3.477493, 2.005714, 8.077591], [1.739335, 3.567535, 7.28196], [1.739323, 1.231237, 6.510687], [3.479547, 2.775628, 5.769919], [3.480452, 0.474691, 4.955106], [3.464696, 5.853298, 14.012591], [5.214838, 7.416256, 14.577399], [3.464093, 8.980221, 15.410724], [3.463325, 6.659227, 16.235799], [5.20025, 8.193777, 16.932677], [1.722937, 5.887727, 17.75266], [3.489735, 5.93592, 0.844266], [5.229768, 7.494818, 1.380212], [5.2227, 5.113077, 2.474742], [3.481471, 5.902013, 4.125619], [3.481084, 3.577049, 3.554835], [1.720999, 4.355901, 12.909061], [3.474957, 5.870646, 11.819412], [5.224379, 7.438255, 11.220501], [5.213607, 5.092302, 10.418518], [3.476306, 6.684081, 9.600639], [3.476832, 4.336079, 8.857986], [5.21612, 5.892178, 8.088114], [3.478347, 7.456391, 7.284659], [3.478923, 5.120313, 6.514522], [5.218003, 6.663171, 5.772648], [5.220584, 4.364198, 4.953797], [5.233083, 1.991138, 14.010597], [6.94374, 3.54929, 14.567347], [5.20281, 5.072365, 15.405449], [5.20113, 2.771476, 16.241326], [6.941199, 4.303251, 16.931563], [3.461946, 2.002901, 17.763607], [5.229039, 2.047052, 0.849451], [6.968601, 3.607001, 1.377731], [6.964152, 1.224105, 2.475426], [5.220526, 2.013541, 4.122419], [5.22055, 7.464292, 3.557566], [3.469838, 8.237977, 12.909321], [5.244679, 2.007959, 11.822377], [6.952831, 3.570112, 11.229835], [6.953964, 1.206103, 10.401616], [5.213517, 2.794982, 9.596513], [5.214582, 8.229682, 8.850909], [6.955956, 2.004381, 8.084259], [5.217361, 3.567534, 7.281946], [5.21862, 1.231226, 6.510733], [6.957926, 2.775288, 5.770805], [6.958839, 0.474587, 4.955817], [6.943544, 5.865782, 14.00846], [1.715522, 7.416397, 14.577633], [6.94251, 8.963899, 15.422839], [6.941652, 6.656278, 16.244591], [1.725346, 8.193767, 16.932715], [5.20094, 5.887782, 17.752656], [6.968217, 5.935578, 0.848949], [1.750757, 7.494921, 1.380214], [1.748823, 5.112982, 2.474691], [6.959921, 5.902451, 4.122206], [6.959455, 3.575683, 3.554816], [5.218535, 4.35593, 12.90885], [6.952986, 5.88314, 11.824086], [1.724785, 7.438156, 11.220789], [1.737129, 5.092346, 10.4187], [6.954803, 6.678248, 9.592417], [6.955318, 4.339051, 8.851267], [1.738864, 5.892177, 8.088115], [6.956761, 7.456268, 7.282167], [6.957365, 5.119835, 6.51205], [1.741036, 6.663169, 5.772626], [1.7403, 4.364151, 4.953781]]}}, {"cell": "Σ5(210) tilt boundary with one Ga", "site": "in place of one Ni, 0.0 Å from site 1, with like sites only 2.18 Å apart, 10 neighbours at 2.22–2.61 Å and the next at 3.36", "energy_from_the_grain_eV": -0.212, "dft_version": "0.2.0", "k_mesh": [5, 4, 2], "energy_eV": -512321.5289419076, "stress_GPa": [[1.5995, -0.0006, -0.1348], [-0.0006, 2.746, -0.0262], [-0.1348, -0.0262, -1.069]], "total_site_moment_bohr_magnetons": 69.87, "start_made_by": "relaxation in the learned potential PET-OMat", "start_angstrom": {"symbols": ["Ni", "Ni", "Ni", "Ni", "Ni", "Ni", "Ni", "Ni", "Ni", "Ni", "Ni", "Ni", "Ni", "Ni", "Ni", "Ni", "Ni", "Ni", "Ni", "Ni", "Ni", "Ni", "Ni", "Ni", "Ni", "Ni", "Ni", "Ni", "Ni", "Ni", "Ni", "Ni", "Ni", "Ni", "Ni", "Ni", "Ni", "Ni", "Ni", "Ni", "Ni", "Ni", "Ni", "Ni", "Ni", "Ni", "Ni", "Ni", "Ni", "Ni", "Ni", "Ni", "Ni", "Ni", "Ni", "Ni", "Ni", "Ni", "Ni", "Ni", "Ni", "Ni", "Ni", "Ni", "Ni", "Ni", "Ni", "Ni", "Ni", "Ni", "Ni", "Ni", "Ni", "Ni", "Ni", "Ni", "Ni", "Ni", "Ga", "Ni", "Ni", "Ni", "Ni", "Ni", "Ni", "Ni", "Ni", "Ni"], "cell": [[6.9568, 0.0, 0.0], [0.0, 7.777939, 0.0], [-0.028987, 1.490772, 17.769768]], "positions": [[1.727606, 1.963903, 14.010194], [3.46537, 3.525879, 14.558436], [1.735631, 5.062952, 15.417625], [1.724531, 2.75843, 16.234199], [3.462521, 4.289552, 16.935506], [6.940546, 1.989113, 17.751821], [1.74976, 2.036643, 0.841494], [3.490265, 3.596628, 1.380619], [3.486465, 1.221923, 2.473149], [1.742892, 2.015703, 4.121325], [1.741232, 7.46812, 3.554319], [6.947723, 8.25767, 12.913163], [1.740225, 2.011671, 11.827575], [3.474286, 3.57283, 11.248928], [3.476235, 1.245075, 10.400984], [1.735506, 2.801406, 9.600306], [1.739403, 8.236701, 8.848924], [3.477684, 2.010232, 8.077461], [1.73785, 3.573313, 7.283985], [1.740154, 1.236905, 6.509093], [3.479362, 2.779766, 5.770184], [3.480689, 0.477865, 4.953753], [3.464547, 5.859695, 14.010944], [5.201773, 7.41646, 14.555828], [3.463745, 8.954262, 15.409004], [3.463289, 6.649151, 16.237116], [5.200264, 8.182623, 16.928139], [1.725121, 5.878617, 17.758845], [3.489545, 5.926658, 0.845208], [5.229994, 7.487631, 1.376378], [5.225557, 5.111495, 2.476098], [3.481096, 5.90467, 4.121918], [3.480775, 3.580125, 3.556966], [1.741335, 4.335162, 12.923234], [3.474794, 5.894194, 11.829117], [5.181026, 7.48284, 11.230979], [5.198532, 5.100777, 10.409247], [3.476636, 6.693782, 9.597843], [3.477245, 4.338513, 8.83754], [5.215789, 5.89892, 8.082816], [3.478634, 7.460628, 7.283102], [3.478922, 5.125901, 6.506977], [5.217886, 6.668255, 5.769219], [5.221032, 4.366624, 4.954841], [5.200929, 1.963294, 14.010393], [6.943408, 3.517916, 14.558294], [5.192012, 5.0631, 15.418336], [5.202223, 2.758553, 16.233977], [6.941405, 4.294848, 16.925282], [3.461926, 1.987493, 17.754519], [5.229537, 2.036797, 0.840658], [6.968155, 3.596997, 1.376444], [6.963394, 1.222422, 2.474164], [5.219964, 2.015566, 4.121924], [5.220149, 7.46736, 3.554083], [3.469961, 8.241148, 12.91605], [5.209837, 2.012116, 11.827607], [6.953363, 3.548524, 11.240092], [6.954194, 1.210892, 10.418091], [5.21757, 2.801344, 9.600221], [5.215038, 8.236813, 8.848969], [6.956133, 2.008205, 8.085935], [5.219131, 3.573115, 7.283733], [5.217943, 1.237149, 6.50921], [6.958118, 2.780326, 5.772366], [6.958801, 0.47852, 4.953889], [6.942619, 5.838675, 14.054372], [1.728502, 7.41651, 14.55558], [6.942454, 8.949375, 15.406515], [6.941958, 6.655423, 16.252978], [1.7253, 8.182708, 16.928354], [5.198997, 5.878968, 17.758691], [6.968085, 5.926618, 0.846436], [1.74994, 7.48745, 1.376786], [1.745873, 5.111049, 2.475491], [6.960027, 5.904032, 4.123641], [6.958953, 3.577544, 3.554824], [5.198306, 4.336063, 12.923516], [6.953675, 5.922507, 11.83776], [1.768794, 7.483077, 11.229736], [1.75301, 5.101433, 10.408526], [6.954801, 6.69627, 9.587038], [6.955363, 4.345769, 8.856572], [1.739605, 5.899241, 8.082898], [6.956877, 7.464107, 7.275935], [6.957442, 5.127077, 6.513506], [1.741113, 6.668286, 5.769234], [1.739879, 4.3664, 4.95483]]}, "relaxed_by_dft_angstrom": {"symbols": ["Ni", "Ni", "Ni", "Ni", "Ni", "Ni", "Ni", "Ni", "Ni", "Ni", "Ni", "Ni", "Ni", "Ni", "Ni", "Ni", "Ni", "Ni", "Ni", "Ni", "Ni", "Ni", "Ni", "Ni", "Ni", "Ni", "Ni", "Ni", "Ni", "Ni", "Ni", "Ni", "Ni", "Ni", "Ni", "Ni", "Ni", "Ni", "Ni", "Ni", "Ni", "Ni", "Ni", "Ni", "Ni", "Ni", "Ni", "Ni", "Ni", "Ni", "Ni", "Ni", "Ni", "Ni", "Ni", "Ni", "Ni", "Ni", "Ni", "Ni", "Ni", "Ni", "Ni", "Ni", "Ni", "Ni", "Ni", "Ni", "Ni", "Ni", "Ni", "Ni", "Ni", "Ni", "Ni", "Ni", "Ni", "Ni", "Ga", "Ni", "Ni", "Ni", "Ni", "Ni", "Ni", "Ni", "Ni", "Ni"], "cell": [[6.9568, 0.0, 0.0], [0.0, 7.777939, 0.0], [-0.028987, 1.490772, 17.769768]], "positions": [[1.730749, 1.965202, 14.012672], [3.465492, 3.527952, 14.552909], [1.736964, 5.064799, 15.415046], [1.723741, 2.761193, 16.235383], [3.462922, 4.289909, 16.931515], [6.940361, 1.989396, 17.752985], [1.749635, 2.035876, 0.841904], [3.490259, 3.594398, 1.379127], [3.485698, 1.221383, 2.472743], [1.743554, 2.017203, 4.11996], [1.741487, 7.469062, 3.554327], [6.94798, 8.263412, 12.918682], [1.737688, 2.011651, 11.829515], [3.474099, 3.567914, 11.254472], [3.47547, 1.242719, 10.409785], [1.735135, 2.798788, 9.601848], [1.741367, 8.236742, 8.850276], [3.477494, 2.010418, 8.080906], [1.738423, 3.574252, 7.286482], [1.739309, 1.237336, 6.509579], [3.479545, 2.779907, 5.770689], [3.480442, 0.479282, 4.954378], [3.465122, 5.868693, 14.00711], [5.204263, 7.415588, 14.552248], [3.464284, 8.956084, 15.410453], [3.463371, 6.649186, 16.236518], [5.201264, 8.182944, 16.925961], [1.724176, 5.878111, 17.757503], [3.489815, 5.925166, 0.842917], [5.229629, 7.484011, 1.376359], [5.224995, 5.109525, 2.474599], [3.481542, 5.906595, 4.121914], [3.48109, 3.581339, 3.556551], [1.741504, 4.336988, 12.923056], [3.474581, 5.887095, 11.824237], [5.177159, 7.480056, 11.233521], [5.197683, 5.09783, 10.408935], [3.476291, 6.69465, 9.598344], [3.47687, 4.337155, 8.840905], [5.214204, 5.900129, 8.082706], [3.478335, 7.461607, 7.284163], [3.478981, 5.126569, 6.507966], [5.218018, 6.669053, 5.769224], [5.221143, 4.36763, 4.955138], [5.199445, 1.965171, 14.012627], [6.943826, 3.515704, 14.559032], [5.191603, 5.06487, 15.415129], [5.20302, 2.761197, 16.235317], [6.941272, 4.296138, 16.924824], [3.462006, 1.987921, 17.754641], [5.229987, 2.035841, 0.842011], [6.968731, 3.595168, 1.377411], [6.964143, 1.22101, 2.473705], [5.219482, 2.017208, 4.119965], [5.220692, 7.469162, 3.554409], [3.46968, 8.245202, 12.920315], [5.211604, 2.011733, 11.829508], [6.952613, 3.538893, 11.234904], [6.953658, 1.205412, 10.417326], [5.217308, 2.798828, 9.601858], [5.212374, 8.236677, 8.85039], [6.955848, 2.008193, 8.086132], [5.218242, 3.574284, 7.286469], [5.218641, 1.237312, 6.509628], [6.957937, 2.781899, 5.772818], [6.958889, 0.480109, 4.953628], [6.943327, 5.83422, 14.051411], [1.726597, 7.415465, 14.55224], [6.942729, 8.949705, 15.404164], [6.941662, 6.656577, 16.247503], [1.724505, 8.182938, 16.92592], [5.199746, 5.878104, 17.757609], [6.96819, 5.925333, 0.844256], [1.75099, 7.484034, 1.376294], [1.746443, 5.109592, 2.474588], [6.959881, 5.905581, 4.12158], [6.959503, 3.578544, 3.555485], [5.197529, 4.336955, 12.923342], [6.953639, 5.925923, 11.83275], [1.771672, 7.480408, 11.232698], [1.753046, 5.097815, 10.408551], [6.954694, 6.699064, 9.586365], [6.955211, 4.349579, 8.860484], [1.740752, 5.900119, 8.082589], [6.956765, 7.464371, 7.277547], [6.957351, 5.126598, 6.514595], [1.741087, 6.669056, 5.769186], [1.739783, 4.367636, 4.955142]]}}, {"cell": "Σ5(210) tilt boundary with one Ga", "site": "in place of one Ni, 0.1 Å from site 2, 11 neighbours at 2.41–2.63 Å and the next at 3.19", "energy_from_the_grain_eV": -0.144, "dft_version": "0.2.0", "k_mesh": [5, 4, 2], "energy_eV": -512321.46181755245, "stress_GPa": [[1.5975, 0.0007, -0.1346], [0.0007, 2.816, -0.0246], [-0.1346, -0.0246, -0.9554]], "total_site_moment_bohr_magnetons": 69.9, "start_made_by": "relaxation in the learned potential PET-OMat", "start_angstrom": {"symbols": ["Ni", "Ga", "Ni", "Ni", "Ni", "Ni", "Ni", "Ni", "Ni", "Ni", "Ni", "Ni", "Ni", "Ni", "Ni", "Ni", "Ni", "Ni", "Ni", "Ni", "Ni", "Ni", "Ni", "Ni", "Ni", "Ni", "Ni", "Ni", "Ni", "Ni", "Ni", "Ni", "Ni", "Ni", "Ni", "Ni", "Ni", "Ni", "Ni", "Ni", "Ni", "Ni", "Ni", "Ni", "Ni", "Ni", "Ni", "Ni", "Ni", "Ni", "Ni", "Ni", "Ni", "Ni", "Ni", "Ni", "Ni", "Ni", "Ni", "Ni", "Ni", "Ni", "Ni", "Ni", "Ni", "Ni", "Ni", "Ni", "Ni", "Ni", "Ni", "Ni", "Ni", "Ni", "Ni", "Ni", "Ni", "Ni", "Ni", "Ni", "Ni", "Ni", "Ni", "Ni", "Ni", "Ni", "Ni", "Ni"], "cell": [[6.9568, 0.0, 0.0], [0.0, 7.777939, 0.0], [-0.028987, 1.490772, 17.769768]], "positions": [[1.683567, 1.962488, 14.002703], [3.466782, 3.529388, 14.4445], [1.72225, 5.082623, 15.411795], [1.715991, 2.761543, 16.242324], [3.463084, 4.295761, 16.933377], [6.940859, 1.990077, 17.766853], [1.752747, 2.040722, 0.843545], [3.490188, 3.599116, 1.386303], [3.485617, 1.222831, 2.477084], [1.742316, 2.01219, 4.128326], [1.741204, 7.464534, 3.557213], [6.948201, 8.220289, 12.898272], [1.734119, 2.000812, 11.817946], [3.474392, 3.56613, 11.241053], [3.475662, 1.214405, 10.418364], [1.73802, 2.800407, 9.599498], [1.737947, 8.232548, 8.859975], [3.47732, 2.006838, 8.088509], [1.738989, 3.569916, 7.286876], [1.739696, 1.233344, 6.51727], [3.479102, 2.776483, 5.774718], [3.480144, 0.474553, 4.959322], [3.465459, 5.903677, 14.002375], [5.212295, 7.425706, 14.552366], [3.464375, 8.949461, 15.396486], [3.463556, 6.648403, 16.238907], [5.197726, 8.18157, 16.931174], [1.724213, 5.879731, 17.759293], [3.49007, 5.927499, 0.84874], [5.227783, 7.491748, 1.378428], [5.2263, 5.111156, 2.479889], [3.48103, 5.901866, 4.127937], [3.480296, 3.577227, 3.561113], [1.687972, 4.359968, 12.887935], [3.474604, 5.881687, 11.823144], [5.207643, 7.453047, 11.250625], [5.215403, 5.104187, 10.414149], [3.476305, 6.689162, 9.603708], [3.476817, 4.345407, 8.855865], [5.216679, 5.897181, 8.087094], [3.478322, 7.458619, 7.288835], [3.478821, 5.123166, 6.51608], [5.218528, 6.666154, 5.774122], [5.220007, 4.363992, 4.959896], [5.246866, 1.961213, 14.003084], [6.943468, 3.544556, 14.570768], [5.206663, 5.082841, 15.41226], [5.211405, 2.76159, 16.242049], [6.941624, 4.300505, 16.934166], [3.462321, 1.989914, 17.74925], [5.226982, 2.040848, 0.843004], [6.968583, 3.600394, 1.380647], [6.96392, 1.223429, 2.479388], [5.219793, 2.012141, 4.128391], [5.219454, 7.464458, 3.557232], [3.470216, 8.256916, 12.906586], [5.215069, 2.001429, 11.817851], [6.952946, 3.562916, 11.228498], [6.953961, 1.20904, 10.41858], [5.214328, 2.800448, 9.599422], [5.215837, 8.232672, 8.860032], [6.955808, 2.006677, 8.089421], [5.21729, 3.569758, 7.286771], [5.217829, 1.23353, 6.517168], [6.957902, 2.775939, 5.775575], [6.95862, 0.475036, 4.958621], [6.943045, 5.868072, 14.005509], [1.719264, 7.425728, 14.551331], [6.942949, 8.955156, 15.429879], [6.942295, 6.658996, 16.239365], [1.728539, 8.181449, 16.931118], [5.200478, 5.879575, 17.759099], [6.967982, 5.928372, 0.849088], [1.752697, 7.491322, 1.378438], [1.744882, 5.111695, 2.479895], [6.959572, 5.901682, 4.12793], [6.958567, 3.574992, 3.559512], [5.25265, 4.358828, 12.886978], [6.953024, 5.899169, 11.817055], [1.741364, 7.452922, 11.250206], [1.735674, 5.10404, 10.414216], [6.954541, 6.689533, 9.600182], [6.955251, 4.344636, 8.854825], [1.738174, 5.897248, 8.087183], [6.956568, 7.459481, 7.287364], [6.957081, 5.123353, 6.515879], [1.740138, 6.66614, 5.774236], [1.740209, 4.364089, 4.959843]]}, "relaxed_by_dft_angstrom": {"symbols": ["Ni", "Ga", "Ni", "Ni", "Ni", "Ni", "Ni", "Ni", "Ni", "Ni", "Ni", "Ni", "Ni", "Ni", "Ni", "Ni", "Ni", "Ni", "Ni", "Ni", "Ni", "Ni", "Ni", "Ni", "Ni", "Ni", "Ni", "Ni", "Ni", "Ni", "Ni", "Ni", "Ni", "Ni", "Ni", "Ni", "Ni", "Ni", "Ni", "Ni", "Ni", "Ni", "Ni", "Ni", "Ni", "Ni", "Ni", "Ni", "Ni", "Ni", "Ni", "Ni", "Ni", "Ni", "Ni", "Ni", "Ni", "Ni", "Ni", "Ni", "Ni", "Ni", "Ni", "Ni", "Ni", "Ni", "Ni", "Ni", "Ni", "Ni", "Ni", "Ni", "Ni", "Ni", "Ni", "Ni", "Ni", "Ni", "Ni", "Ni", "Ni", "Ni", "Ni", "Ni", "Ni", "Ni", "Ni", "Ni"], "cell": [[6.9568, 0.0, 0.0], [0.0, 7.777939, 0.0], [-0.028987, 1.490772, 17.769768]], "positions": [[1.679459, 1.960864, 14.00668], [3.466376, 3.522837, 14.4336], [1.722525, 5.081115, 15.408878], [1.715359, 2.760735, 16.244948], [3.463036, 4.293739, 16.927626], [6.940391, 1.98952, 17.766008], [1.751659, 2.039775, 0.844872], [3.490403, 3.596991, 1.382927], [3.485777, 1.22051, 2.475818], [1.742654, 2.014322, 4.12693], [1.741125, 7.466082, 3.557367], [6.948139, 8.225604, 12.900599], [1.733665, 2.002547, 11.82086], [3.474273, 3.565091, 11.243712], [3.475101, 1.215232, 10.421134], [1.738585, 2.800025, 9.600512], [1.737684, 8.232767, 8.861784], [3.477321, 2.006298, 8.088949], [1.739153, 3.570168, 7.287476], [1.739926, 1.233606, 6.516744], [3.479438, 2.777791, 5.774311], [3.480343, 0.475817, 4.958211], [3.464742, 5.912021, 14.002785], [5.211629, 7.424898, 14.550556], [3.464495, 8.950923, 15.399269], [3.463504, 6.647017, 16.239729], [5.198519, 8.179625, 16.929033], [1.722205, 5.877149, 17.758375], [3.489873, 5.926338, 0.847738], [5.227709, 7.486991, 1.377736], [5.226329, 5.110057, 2.477946], [3.481419, 5.903606, 4.125594], [3.480968, 3.576243, 3.558437], [1.677735, 4.364854, 12.883332], [3.474746, 5.886209, 11.825975], [5.206344, 7.452827, 11.254821], [5.214504, 5.10285, 10.417315], [3.476041, 6.688032, 9.604898], [3.476669, 4.345263, 8.857624], [5.216179, 5.897193, 8.088319], [3.478189, 7.45877, 7.288743], [3.478825, 5.12342, 6.515169], [5.218692, 6.666725, 5.774008], [5.219652, 4.36516, 4.95871], [5.251475, 1.960174, 14.006466], [6.944008, 3.542829, 14.562823], [5.206277, 5.081336, 15.408345], [5.211394, 2.76081, 16.244498], [6.941262, 4.300513, 16.931682], [3.46213, 1.991131, 17.752174], [5.228117, 2.039689, 0.844809], [6.968754, 3.596056, 1.378609], [6.964038, 1.219754, 2.479329], [5.220182, 2.014348, 4.126966], [5.220853, 7.4661, 3.557386], [3.470056, 8.261561, 12.907001], [5.215473, 2.002181, 11.820487], [6.952496, 3.563593, 11.231653], [6.953712, 1.209292, 10.421362], [5.21366, 2.799977, 9.600348], [5.215745, 8.232755, 8.861779], [6.955752, 2.006909, 8.090041], [5.217241, 3.570217, 7.287466], [5.217729, 1.233591, 6.516781], [6.957792, 2.776877, 5.775108], [6.958742, 0.476557, 4.958509], [6.943945, 5.870653, 14.007814], [1.719564, 7.425246, 14.550828], [6.942958, 8.951871, 15.431261], [6.941897, 6.65925, 16.237692], [1.727581, 8.179571, 16.929124], [5.201965, 5.877183, 17.758312], [6.968319, 5.926805, 0.848061], [1.753067, 7.487103, 1.377753], [1.745183, 5.109972, 2.478001], [6.959828, 5.903079, 4.127105], [6.959427, 3.576972, 3.558536], [5.262422, 4.36449, 12.882328], [6.952683, 5.902184, 11.818275], [1.741964, 7.452854, 11.255207], [1.735865, 5.102888, 10.417701], [6.954626, 6.690282, 9.601645], [6.955161, 4.344499, 8.856996], [1.738496, 5.897135, 8.088345], [6.956612, 7.459391, 7.288227], [6.957231, 5.12317, 6.516202], [1.740136, 6.66674, 5.774016], [1.741055, 4.365144, 4.958778]]}}, {"cell": "clean Σ9(221) tilt boundary", "dft_version": "0.2.0", "k_mesh": [5, 5, 2], "energy_eV": -561138.5082560682, "stress_GPa": [[1.4584, -0.0, 0.0], [-0.0, -0.1694, -0.0], [0.0, -0.0, -0.5328]], "total_site_moment_bohr_magnetons": 76.3, "start_made_by": "relaxation in the learned potential PET-OMat", "start_angstrom": {"symbols": ["Ni", "Ni", "Ni", "Ni", "Ni", "Ni", "Ni", "Ni", "Ni", "Ni", "Ni", "Ni", "Ni", "Ni", "Ni", "Ni", "Ni", "Ni", "Ni", "Ni", "Ni", "Ni", "Ni", "Ni", "Ni", "Ni", "Ni", "Ni", "Ni", "Ni", "Ni", "Ni", "Ni", "Ni", "Ni", "Ni", "Ni", "Ni", "Ni", "Ni", "Ni", "Ni", "Ni", "Ni", "Ni", "Ni", "Ni", "Ni", "Ni", "Ni", "Ni", "Ni", "Ni", "Ni", "Ni", "Ni", "Ni", "Ni", "Ni", "Ni", "Ni", "Ni", "Ni", "Ni", "Ni", "Ni", "Ni", "Ni", "Ni", "Ni", "Ni", "Ni", "Ni", "Ni", "Ni", "Ni", "Ni", "Ni", "Ni", "Ni", "Ni", "Ni", "Ni", "Ni", "Ni", "Ni", "Ni", "Ni", "Ni", "Ni", "Ni", "Ni", "Ni", "Ni", "Ni", "Ni"], "cell": [[7.378801, -0.0, -0.0], [0.0, 7.378801, -0.0], [0.0, 0.0, 19.057389]], "positions": [[3.07473, 4.954453, 14.376013], [4.304531, 1.265053, 15.427289], [3.07473, 3.251976, 15.909833], [4.304531, 5.379614, 16.408877], [3.07473, 7.372618, 17.054974], [4.304531, 2.057032, 17.678856], [3.07473, 4.133414, 18.191449], [4.304531, 6.157367, 18.790021], [0.61513, 0.814702, 0.331964], [1.84493, 2.904012, 0.885254], [0.61513, 4.940148, 1.484586], [1.84493, 6.964101, 2.083158], [0.61513, 1.661682, 2.595752], [1.84493, 3.724896, 3.219634], [0.61513, 5.717901, 3.86573], [1.84493, 0.466738, 4.364774], [1.84493, 6.941376, 13.893469], [3.07473, 1.690213, 13.394425], [1.84493, 3.683218, 12.748328], [3.07473, 5.746432, 12.124446], [1.84493, 0.444014, 11.611853], [3.07473, 2.467966, 11.013281], [1.84493, 4.504102, 10.413949], [3.07473, 6.593412, 9.860659], [1.84493, 1.250748, 9.261327], [3.07473, 3.2747, 8.662755], [1.84493, 5.351082, 8.150161], [3.07473, 0.035496, 7.526279], [1.84493, 2.0285, 6.880183], [3.07473, 4.156139, 6.381139], [1.84493, 6.143061, 5.898594], [3.07473, 2.453661, 4.847318], [5.534331, 4.954453, 14.376013], [6.764131, 1.265053, 15.427289], [5.534331, 3.251976, 15.909833], [6.764131, 5.379614, 16.408877], [5.534331, 7.372618, 17.054974], [6.764131, 2.057032, 17.678856], [5.534331, 4.133414, 18.191449], [6.764131, 6.157367, 18.790021], [3.07473, 0.814702, 0.331964], [4.304531, 2.904012, 0.885254], [3.07473, 4.940148, 1.484586], [4.304531, 6.964101, 2.083158], [3.07473, 1.661682, 2.595752], [4.304531, 3.724896, 3.219634], [3.07473, 5.717901, 3.86573], [4.304531, 0.466738, 4.364774], [4.304531, 6.941376, 13.893469], [5.534331, 1.690213, 13.394425], [4.304531, 3.683218, 12.748328], [5.534331, 5.746432, 12.124446], [4.304531, 0.444014, 11.611853], [5.534331, 2.467966, 11.013281], [4.304531, 4.504102, 10.413949], [5.534331, 6.593412, 9.860659], [4.304531, 1.250748, 9.261327], [5.534331, 3.2747, 8.662755], [4.304531, 5.351082, 8.150161], [5.534331, 0.035496, 7.526279], [4.304531, 2.0285, 6.880183], [5.534331, 4.156139, 6.381139], [4.304531, 6.143061, 5.898594], [5.534331, 2.453661, 4.847318], [0.61513, 4.954453, 14.376013], [1.84493, 1.265053, 15.427289], [0.61513, 3.251976, 15.909833], [1.84493, 5.379614, 16.408877], [0.61513, 7.372618, 17.054974], [1.84493, 2.057032, 17.678856], [0.61513, 4.133414, 18.191449], [1.84493, 6.157367, 18.790021], [5.534331, 0.814702, 0.331964], [6.764131, 2.904012, 0.885254], [5.534331, 4.940148, 1.484586], [6.764131, 6.964101, 2.083158], [5.534331, 1.661682, 2.595752], [6.764131, 3.724896, 3.219634], [5.534331, 5.717901, 3.86573], [6.764131, 0.466738, 4.364774], [6.764131, 6.941376, 13.893469], [0.61513, 1.690213, 13.394425], [6.764131, 3.683218, 12.748328], [0.61513, 5.746432, 12.124446], [6.764131, 0.444014, 11.611853], [0.61513, 2.467966, 11.013281], [6.764131, 4.504102, 10.413949], [0.61513, 6.593412, 9.860659], [6.764131, 1.250748, 9.261327], [0.61513, 3.2747, 8.662755], [6.764131, 5.351082, 8.150161], [0.61513, 0.035496, 7.526279], [6.764131, 2.0285, 6.880183], [0.61513, 4.156139, 6.381139], [6.764131, 6.143061, 5.898594], [0.61513, 2.453661, 4.847318]]}, "relaxed_by_dft_angstrom": {"symbols": ["Ni", "Ni", "Ni", "Ni", "Ni", "Ni", "Ni", "Ni", "Ni", "Ni", "Ni", "Ni", "Ni", "Ni", "Ni", "Ni", "Ni", "Ni", "Ni", "Ni", "Ni", "Ni", "Ni", "Ni", "Ni", "Ni", "Ni", "Ni", "Ni", "Ni", "Ni", "Ni", "Ni", "Ni", "Ni", "Ni", "Ni", "Ni", "Ni", "Ni", "Ni", "Ni", "Ni", "Ni", "Ni", "Ni", "Ni", "Ni", "Ni", "Ni", "Ni", "Ni", "Ni", "Ni", "Ni", "Ni", "Ni", "Ni", "Ni", "Ni", "Ni", "Ni", "Ni", "Ni", "Ni", "Ni", "Ni", "Ni", "Ni", "Ni", "Ni", "Ni", "Ni", "Ni", "Ni", "Ni", "Ni", "Ni", "Ni", "Ni", "Ni", "Ni", "Ni", "Ni", "Ni", "Ni", "Ni", "Ni", "Ni", "Ni", "Ni", "Ni", "Ni", "Ni", "Ni", "Ni"], "cell": [[7.378801, 0.0, 0.0], [0.0, 7.378801, 0.0], [0.0, 0.0, 19.057389]], "positions": [[3.07473, 4.957067, 14.374823], [4.304531, 1.267666, 15.428479], [3.07473, 3.258985, 15.918489], [4.304531, 5.375549, 16.419784], [3.07473, 7.376169, 17.06123], [4.304531, 2.056796, 17.678115], [3.07473, 4.130511, 18.196071], [4.304531, 6.160526, 18.795124], [0.61513, 0.817953, 0.330651], [1.84493, 2.90076, 0.886568], [0.61513, 4.936989, 1.479484], [1.84493, 6.967003, 2.078536], [0.61513, 1.661918, 2.596492], [1.84493, 3.721346, 3.213377], [0.61513, 5.721965, 3.854824], [1.84493, 0.459728, 4.356119], [1.84493, 6.948386, 13.884813], [3.07473, 1.686149, 13.383518], [1.84493, 3.686769, 12.742072], [3.07473, 5.746197, 12.125187], [1.84493, 0.441111, 11.607231], [3.07473, 2.471125, 11.008178], [1.84493, 4.507354, 10.415262], [3.07473, 6.590161, 9.859345], [1.84493, 1.247589, 9.266429], [3.07473, 3.277603, 8.667377], [1.84493, 5.351318, 8.149421], [3.07473, 0.031945, 7.532536], [1.84493, 2.032565, 6.891089], [3.07473, 4.149129, 6.389794], [1.84493, 6.140448, 5.899784], [3.07473, 2.451047, 4.846129], [5.534331, 4.957067, 14.374823], [6.764131, 1.267666, 15.428479], [5.534331, 3.258985, 15.918489], [6.764131, 5.375549, 16.419784], [5.534331, 7.376169, 17.06123], [6.764131, 2.056796, 17.678115], [5.534331, 4.130511, 18.196071], [6.764131, 6.160526, 18.795124], [3.07473, 0.817953, 0.330651], [4.304531, 2.90076, 0.886568], [3.07473, 4.936989, 1.479484], [4.304531, 6.967003, 2.078536], [3.07473, 1.661918, 2.596492], [4.304531, 3.721346, 3.213377], [3.07473, 5.721965, 3.854824], [4.304531, 0.459728, 4.356119], [4.304531, 6.948386, 13.884813], [5.534331, 1.686149, 13.383518], [4.304531, 3.686769, 12.742072], [5.534331, 5.746197, 12.125187], [4.304531, 0.441111, 11.607231], [5.534331, 2.471125, 11.008178], [4.304531, 4.507354, 10.415262], [5.534331, 6.590161, 9.859345], [4.304531, 1.247589, 9.266429], [5.534331, 3.277603, 8.667377], [4.304531, 5.351318, 8.149421], [5.534331, 0.031945, 7.532536], [4.304531, 2.032565, 6.891089], [5.534331, 4.149129, 6.389794], [4.304531, 6.140448, 5.899784], [5.534331, 2.451047, 4.846129], [0.61513, 4.957067, 14.374823], [1.84493, 1.267666, 15.428479], [0.61513, 3.258985, 15.918489], [1.84493, 5.375549, 16.419784], [0.61513, 7.376169, 17.06123], [1.84493, 2.056796, 17.678115], [0.61513, 4.130511, 18.196071], [1.84493, 6.160526, 18.795124], [5.534331, 0.817953, 0.330651], [6.764131, 2.90076, 0.886568], [5.534331, 4.936989, 1.479484], [6.764131, 6.967003, 2.078536], [5.534331, 1.661918, 2.596492], [6.764131, 3.721346, 3.213377], [5.534331, 5.721965, 3.854824], [6.764131, 0.459728, 4.356119], [6.764131, 6.948386, 13.884813], [0.61513, 1.686149, 13.383518], [6.764131, 3.686769, 12.742072], [0.61513, 5.746197, 12.125187], [6.764131, 0.441111, 11.607231], [0.61513, 2.471125, 11.008178], [6.764131, 4.507354, 10.415262], [0.61513, 6.590161, 9.859345], [6.764131, 1.247589, 9.266429], [0.61513, 3.277603, 8.667377], [6.764131, 5.351318, 8.149421], [0.61513, 0.031945, 7.532536], [6.764131, 2.032565, 6.891089], [0.61513, 4.149129, 6.389794], [6.764131, 6.140448, 5.899784], [0.61513, 2.451047, 4.846129]]}}, {"cell": "Σ9(221) tilt boundary with one Ga", "site": "in place of one Ni, 0.0 Å from site 1, with like sites only 2.46 Å apart, 10 neighbours at 2.34–2.48 Å and the next at 3.37", "energy_from_the_grain_eV": -0.13, "dft_version": "0.2.0", "k_mesh": [5, 5, 2], "energy_eV": -559084.4845798825, "stress_GPa": [[0.869, -0.0, -0.0], [-0.0, -0.6084, -0.169], [-0.0, -0.169, -1.1269]], "total_site_moment_bohr_magnetons": 74.28, "start_made_by": "relaxation in the learned potential PET-OMat", "start_angstrom": {"symbols": ["Ni", "Ni", "Ni", "Ni", "Ni", "Ni", "Ni", "Ni", "Ni", "Ni", "Ni", "Ni", "Ni", "Ni", "Ni", "Ni", "Ni", "Ni", "Ni", "Ni", "Ni", "Ni", "Ni", "Ni", "Ni", "Ni", "Ni", "Ni", "Ni", "Ni", "Ni", "Ni", "Ni", "Ni", "Ni", "Ni", "Ni", "Ni", "Ni", "Ni", "Ni", "Ni", "Ni", "Ni", "Ni", "Ni", "Ni", "Ni", "Ni", "Ni", "Ni", "Ni", "Ni", "Ni", "Ni", "Ni", "Ni", "Ni", "Ni", "Ni", "Ni", "Ni", "Ni", "Ga", "Ni", "Ni", "Ni", "Ni", "Ni", "Ni", "Ni", "Ni", "Ni", "Ni", "Ni", "Ni", "Ni", "Ni", "Ni", "Ni", "Ni", "Ni", "Ni", "Ni", "Ni", "Ni", "Ni", "Ni", "Ni", "Ni", "Ni", "Ni", "Ni", "Ni", "Ni", "Ni"], "cell": [[7.378801, 0.0, 0.0], [0.0, 7.378801, 0.0], [0.0, 0.0, 19.057389]], "positions": [[3.075413, 4.96782, 14.381404], [4.305248, 1.269426, 15.43305], [3.075233, 3.259587, 15.913558], [4.305602, 5.373628, 16.422761], [3.075148, 7.373306, 17.061361], [4.304514, 2.055069, 17.675231], [3.07518, 4.126216, 18.190769], [4.305807, 6.154085, 18.789784], [0.615653, 0.811907, 0.32867], [1.845874, 2.896343, 0.880082], [0.619547, 4.933592, 1.467612], [1.845874, 6.956623, 2.081944], [0.619119, 1.656991, 2.589656], [1.845874, 3.713186, 3.203829], [0.621262, 5.698523, 3.865063], [1.845874, 0.451853, 4.3469], [1.845874, 6.956904, 13.889868], [3.075358, 1.69782, 13.393978], [1.845874, 3.697903, 12.752176], [3.0755, 5.758214, 12.134811], [1.845874, 0.453974, 11.617013], [3.075339, 2.484407, 11.020916], [1.845874, 4.522426, 10.428445], [3.074705, 6.604657, 9.871647], [1.845874, 1.263242, 9.279568], [3.073984, 3.297956, 8.685687], [1.845874, 5.365222, 8.159418], [3.073948, 0.045594, 7.545815], [1.845874, 2.049887, 6.909793], [3.073824, 4.161532, 6.39648], [1.845874, 6.156149, 5.909839], [3.060001, 2.446692, 4.84957], [5.535275, 4.966883, 14.381859], [6.765302, 1.269426, 15.43305], [5.535275, 3.25965, 15.91525], [6.764947, 5.373628, 16.422761], [5.535275, 7.373716, 17.059528], [6.766036, 2.055069, 17.675231], [5.535275, 4.124998, 18.194605], [6.764743, 6.154085, 18.789784], [3.076095, 0.811907, 0.32867], [4.30454, 2.8958, 0.879637], [3.072201, 4.933592, 1.467612], [4.304686, 6.952017, 2.070377], [3.072629, 1.656991, 2.589656], [4.297024, 3.718023, 3.196085], [3.070487, 5.698523, 3.865063], [4.287072, 0.432182, 4.324579], [4.305545, 6.956173, 13.891864], [5.535275, 1.697419, 13.394195], [4.305306, 3.697502, 12.752873], [5.535275, 5.757729, 12.135665], [4.305118, 0.453708, 11.619797], [5.535275, 2.484397, 11.022493], [4.30545, 4.520994, 10.430023], [5.535275, 6.603367, 9.874191], [4.306612, 1.260746, 9.285152], [5.535275, 3.2938, 8.685457], [4.300985, 5.369807, 8.168255], [5.535275, 0.044277, 7.549049], [4.289046, 2.051594, 6.930019], [5.535275, 4.182974, 6.423638], [4.302836, 6.16104, 5.912284], [5.535275, 2.442289, 4.868669], [0.616336, 4.96782, 14.381404], [1.845874, 1.26821, 15.433692], [0.616515, 3.259587, 15.913558], [1.845874, 5.374393, 16.422641], [0.616601, 7.373306, 17.061361], [1.845874, 2.054248, 17.676569], [0.616569, 4.126216, 18.190769], [1.845874, 6.15622, 18.793834], [5.535275, 0.808744, 0.317729], [6.766009, 2.8958, 0.879637], [5.535275, 4.92946, 1.476172], [6.765864, 6.952017, 2.070377], [5.535275, 1.647833, 2.574263], [6.773525, 3.718023, 3.196085], [5.535275, 5.715987, 3.861868], [6.783478, 0.432182, 4.324579], [6.765005, 6.956173, 13.891864], [0.616391, 1.69782, 13.393978], [6.765244, 3.697502, 12.752873], [0.616248, 5.758214, 12.134811], [6.765432, 0.453708, 11.619797], [0.61641, 2.484407, 11.020916], [6.765099, 4.520994, 10.430023], [0.617044, 6.604657, 9.871647], [6.763938, 1.260746, 9.285152], [0.617764, 3.297956, 8.685687], [6.769564, 5.369807, 8.168255], [0.617801, 0.045594, 7.545815], [6.781504, 2.051594, 6.930019], [0.617924, 4.161532, 6.39648], [6.767713, 6.16104, 5.912284], [0.631748, 2.446692, 4.84957]]}, "relaxed_by_dft_angstrom": {"symbols": ["Ni", "Ni", "Ni", "Ni", "Ni", "Ni", "Ni", "Ni", "Ni", "Ni", "Ni", "Ni", "Ni", "Ni", "Ni", "Ni", "Ni", "Ni", "Ni", "Ni", "Ni", "Ni", "Ni", "Ni", "Ni", "Ni", "Ni", "Ni", "Ni", "Ni", "Ni", "Ni", "Ni", "Ni", "Ni", "Ni", "Ni", "Ni", "Ni", "Ni", "Ni", "Ni", "Ni", "Ni", "Ni", "Ni", "Ni", "Ni", "Ni", "Ni", "Ni", "Ni", "Ni", "Ni", "Ni", "Ni", "Ni", "Ni", "Ni", "Ni", "Ni", "Ni", "Ni", "Ga", "Ni", "Ni", "Ni", "Ni", "Ni", "Ni", "Ni", "Ni", "Ni", "Ni", "Ni", "Ni", "Ni", "Ni", "Ni", "Ni", "Ni", "Ni", "Ni", "Ni", "Ni", "Ni", "Ni", "Ni", "Ni", "Ni", "Ni", "Ni", "Ni", "Ni", "Ni", "Ni"], "cell": [[7.378801, 0.0, 0.0], [0.0, 7.378801, 0.0], [0.0, 0.0, 19.057389]], "positions": [[3.075781, 4.967329, 14.380929], [4.305743, 1.268957, 15.433158], [3.075199, 3.258211, 15.913606], [4.305221, 5.372777, 16.422676], [3.074964, 7.373263, 17.062363], [4.304705, 2.055139, 17.676834], [3.075093, 4.126335, 18.190672], [4.305708, 6.154246, 18.789313], [0.614502, 0.811761, 0.329143], [1.845874, 2.89694, 0.879997], [0.618072, 4.933658, 1.470164], [1.845874, 6.958665, 2.08243], [0.619414, 1.657277, 2.589519], [1.845874, 3.714331, 3.200923], [0.624816, 5.701272, 3.86496], [1.845874, 0.450254, 4.347213], [1.845874, 6.956764, 13.88984], [3.07551, 1.698957, 13.394856], [1.845874, 3.69902, 12.75167], [3.075237, 5.759448, 12.134178], [1.845874, 0.454857, 11.618846], [3.074957, 2.484327, 11.020976], [1.845874, 4.52298, 10.42748], [3.074773, 6.605684, 9.870399], [1.845874, 1.264783, 9.279851], [3.073623, 3.298911, 8.684354], [1.845874, 5.365297, 8.157487], [3.074615, 0.046176, 7.547364], [1.845874, 2.048047, 6.908698], [3.073188, 4.16122, 6.394939], [1.845874, 6.158542, 5.909904], [3.058262, 2.440052, 4.848861], [5.535275, 4.966834, 14.381769], [6.764806, 1.268957, 15.433158], [5.535275, 3.259043, 15.917236], [6.765329, 5.372777, 16.422676], [5.535275, 7.373861, 17.061126], [6.765845, 2.055139, 17.676834], [5.535275, 4.125916, 18.195827], [6.764841, 6.154246, 18.789313], [3.077247, 0.811761, 0.329143], [4.306166, 2.896343, 0.882046], [3.073677, 4.933658, 1.470164], [4.306192, 6.949861, 2.070675], [3.072334, 1.657277, 2.589519], [4.292449, 3.718694, 3.198748], [3.066933, 5.701272, 3.86496], [4.28512, 0.428338, 4.324441], [4.305384, 6.956276, 13.891703], [5.535275, 1.697957, 13.394124], [4.305286, 3.698358, 12.751326], [5.535275, 5.75883, 12.134994], [4.30539, 0.454774, 11.618899], [5.535275, 2.484917, 11.019911], [4.306055, 4.520539, 10.430046], [5.535275, 6.604391, 9.872961], [4.307563, 1.263165, 9.281591], [5.535275, 3.296158, 8.678251], [4.299817, 5.368851, 8.169431], [5.535275, 0.044771, 7.548291], [4.287275, 2.053189, 6.927912], [5.535275, 4.190005, 6.419607], [4.302863, 6.161445, 5.912125], [5.535275, 2.439379, 4.872107], [0.615967, 4.967329, 14.380929], [1.845874, 1.267064, 15.434552], [0.616549, 3.258211, 15.913606], [1.845874, 5.374516, 16.420794], [0.616785, 7.373263, 17.062363], [1.845874, 2.053942, 17.677623], [0.616656, 4.126335, 18.190672], [1.845874, 6.154752, 18.797355], [5.535275, 0.809022, 0.319186], [6.764384, 2.896343, 0.882046], [5.535275, 4.927195, 1.477466], [6.764357, 6.949861, 2.070675], [5.535275, 1.645146, 2.579307], [6.778101, 3.718694, 3.198748], [5.535275, 5.709684, 3.864543], [6.78543, 0.428338, 4.324441], [6.765165, 6.956276, 13.891703], [0.616238, 1.698957, 13.394856], [6.765264, 3.698358, 12.751326], [0.616512, 5.759448, 12.134178], [6.76516, 0.454774, 11.618899], [0.616791, 2.484327, 11.020976], [6.764494, 4.520539, 10.430046], [0.616976, 6.605684, 9.870399], [6.762987, 1.263165, 9.281591], [0.618125, 3.298911, 8.684354], [6.770732, 5.368851, 8.169431], [0.617133, 0.046176, 7.547364], [6.783274, 2.053189, 6.927912], [0.618561, 4.16122, 6.394939], [6.767686, 6.161445, 5.912125], [0.633487, 2.440052, 4.848861]]}}, {"cell": "Σ9(221) tilt boundary with one Ga", "site": "in place of one Ni, 0.1 Å from site 3, with like sites only 2.46 Å apart, 11 neighbours at 2.43–2.57 Å and the next at 2.97", "energy_from_the_grain_eV": -0.118, "dft_version": "0.2.0", "k_mesh": [5, 5, 2], "energy_eV": -559084.4732562794, "stress_GPa": [[0.9029, -0.0, -0.0], [-0.0, -0.5287, 0.0565], [-0.0, 0.0565, -1.0823]], "total_site_moment_bohr_magnetons": 74.38, "start_made_by": "relaxation in the learned potential PET-OMat", "start_angstrom": {"symbols": ["Ni", "Ni", "Ni", "Ni", "Ni", "Ni", "Ni", "Ni", "Ni", "Ni", "Ni", "Ni", "Ni", "Ni", "Ni", "Ni", "Ni", "Ni", "Ni", "Ni", "Ni", "Ni", "Ni", "Ni", "Ni", "Ni", "Ni", "Ni", "Ga", "Ni", "Ni", "Ni", "Ni", "Ni", "Ni", "Ni", "Ni", "Ni", "Ni", "Ni", "Ni", "Ni", "Ni", "Ni", "Ni", "Ni", "Ni", "Ni", "Ni", "Ni", "Ni", "Ni", "Ni", "Ni", "Ni", "Ni", "Ni", "Ni", "Ni", "Ni", "Ni", "Ni", "Ni", "Ni", "Ni", "Ni", "Ni", "Ni", "Ni", "Ni", "Ni", "Ni", "Ni", "Ni", "Ni", "Ni", "Ni", "Ni", "Ni", "Ni", "Ni", "Ni", "Ni", "Ni", "Ni", "Ni", "Ni", "Ni", "Ni", "Ni", "Ni", "Ni", "Ni", "Ni", "Ni", "Ni"], "cell": [[7.378801, 0.0, 0.0], [0.0, 7.378801, 0.0], [0.0, 0.0, 19.057389]], "positions": [[3.075827, 4.956436, 14.382781], [4.306138, 1.274921, 15.432792], [3.076114, 3.263974, 15.924471], [4.305504, 5.384554, 16.422043], [3.075726, 7.383291, 17.061101], [4.305998, 2.063606, 17.680161], [3.076063, 4.138834, 18.195703], [4.305638, 6.168941, 18.795314], [0.615378, 0.824904, 0.327394], [1.845874, 2.910641, 0.883151], [0.616093, 4.946347, 1.476031], [1.845874, 6.969709, 2.067328], [0.615684, 1.67179, 2.584875], [1.845874, 3.732258, 3.206274], [0.615922, 5.726739, 3.864544], [1.845874, 0.461582, 4.318301], [1.845874, 6.947215, 13.901943], [3.076059, 1.685077, 13.392174], [1.845874, 3.6842, 12.75184], [3.074723, 5.742107, 12.140322], [1.845874, 0.435708, 11.63035], [3.076288, 2.470828, 11.021028], [1.845874, 4.501115, 10.423808], [3.076304, 6.579153, 9.880115], [1.845874, 1.240023, 9.303491], [3.081673, 3.279112, 8.675784], [1.845874, 5.34559, 8.159095], [3.090391, 0.008505, 7.575929], [1.845874, 1.988825, 6.873837], [3.081435, 4.181546, 6.376222], [1.845874, 6.178244, 5.909129], [3.085899, 2.467917, 4.825704], [5.535275, 4.959267, 14.382708], [6.764412, 1.274921, 15.432792], [5.535275, 3.264638, 15.923099], [6.765046, 5.384554, 16.422043], [5.535275, 7.383414, 17.06358], [6.764551, 2.063606, 17.680161], [5.535275, 4.139575, 18.194739], [6.764912, 6.168941, 18.795314], [3.076371, 0.824904, 0.327394], [4.306387, 2.910354, 0.882982], [3.075655, 4.946347, 1.476031], [4.304525, 6.974135, 2.080799], [3.076065, 1.67179, 2.584875], [4.309431, 3.738275, 3.201897], [3.075826, 5.726739, 3.864544], [4.306647, 0.471706, 4.351823], [4.305199, 6.948244, 13.897044], [5.535275, 1.682507, 13.389919], [4.306181, 3.683938, 12.756279], [5.535275, 5.745275, 12.137134], [4.304302, 0.438345, 11.618739], [5.535275, 2.470691, 11.021615], [4.30937, 4.507108, 10.434407], [5.535275, 6.586759, 9.870657], [4.307471, 1.247446, 9.284899], [5.535275, 3.272116, 8.675749], [4.310703, 5.336752, 8.161213], [5.535275, 0.031589, 7.555703], [4.312897, 2.027561, 6.891498], [5.535275, 4.156773, 6.393645], [4.312072, 6.166423, 5.908608], [5.535275, 2.467313, 4.842652], [0.615922, 4.956436, 14.382781], [1.845874, 1.276447, 15.433214], [0.615634, 3.263974, 15.924471], [1.845874, 5.383746, 16.421394], [0.616022, 7.383291, 17.061101], [1.845874, 2.064123, 17.679821], [0.615686, 4.138834, 18.195703], [1.845874, 6.16791, 18.792188], [5.535275, 0.825091, 0.332643], [6.764163, 2.910354, 0.882982], [5.535275, 4.94847, 1.47553], [6.766025, 6.974135, 2.080799], [5.535275, 1.67294, 2.594209], [6.761119, 3.738275, 3.201897], [5.535275, 5.73204, 3.859666], [6.763903, 0.471706, 4.351823], [6.765351, 6.948244, 13.897044], [0.615689, 1.685077, 13.392174], [6.764369, 3.683938, 12.756279], [0.617025, 5.742107, 12.140322], [6.766248, 0.438345, 11.618739], [0.615461, 2.470828, 11.021028], [6.76118, 4.507108, 10.434407], [0.615445, 6.579153, 9.880115], [6.763078, 1.247446, 9.284899], [0.610076, 3.279112, 8.675784], [6.759847, 5.336752, 8.161213], [0.601358, 0.008505, 7.575929], [6.757653, 2.027561, 6.891498], [0.610313, 4.181546, 6.376222], [6.758478, 6.166423, 5.908608], [0.60585, 2.467917, 4.825704]]}, "relaxed_by_dft_angstrom": {"symbols": ["Ni", "Ni", "Ni", "Ni", "Ni", "Ni", "Ni", "Ni", "Ni", "Ni", "Ni", "Ni", "Ni", "Ni", "Ni", "Ni", "Ni", "Ni", "Ni", "Ni", "Ni", "Ni", "Ni", "Ni", "Ni", "Ni", "Ni", "Ni", "Ga", "Ni", "Ni", "Ni", "Ni", "Ni", "Ni", "Ni", "Ni", "Ni", "Ni", "Ni", "Ni", "Ni", "Ni", "Ni", "Ni", "Ni", "Ni", "Ni", "Ni", "Ni", "Ni", "Ni", "Ni", "Ni", "Ni", "Ni", "Ni", "Ni", "Ni", "Ni", "Ni", "Ni", "Ni", "Ni", "Ni", "Ni", "Ni", "Ni", "Ni", "Ni", "Ni", "Ni", "Ni", "Ni", "Ni", "Ni", "Ni", "Ni", "Ni", "Ni", "Ni", "Ni", "Ni", "Ni", "Ni", "Ni", "Ni", "Ni", "Ni", "Ni", "Ni", "Ni", "Ni", "Ni", "Ni", "Ni"], "cell": [[7.378801, 0.0, 0.0], [0.0, 7.378801, 0.0], [0.0, 0.0, 19.057389]], "positions": [[3.075619, 4.957209, 14.382631], [4.306795, 1.273908, 15.433381], [3.07606, 3.262764, 15.923843], [4.305369, 5.382625, 16.422427], [3.075484, 7.382514, 17.061112], [4.305991, 2.063508, 17.680916], [3.076124, 4.137722, 18.196529], [4.305855, 6.16773, 18.796088], [0.615481, 0.823899, 0.328167], [1.845874, 2.909577, 0.885514], [0.616417, 4.944727, 1.47858], [1.845874, 6.968798, 2.06898], [0.616521, 1.671613, 2.589095], [1.845874, 3.729953, 3.210418], [0.617559, 5.725553, 3.86529], [1.845874, 0.464801, 4.320154], [1.845874, 6.947848, 13.896442], [3.076075, 1.686254, 13.391997], [1.845874, 3.68634, 12.750185], [3.07515, 5.744079, 12.138794], [1.845874, 0.437148, 11.627684], [3.075832, 2.471756, 11.020875], [1.845874, 4.502462, 10.424017], [3.075215, 6.579695, 9.877409], [1.845874, 1.243976, 9.299358], [3.081514, 3.281012, 8.676192], [1.845874, 5.345601, 8.161423], [3.096231, 0.008091, 7.574839], [1.845874, 1.984582, 6.868042], [3.079969, 4.18431, 6.377151], [1.845874, 6.180573, 5.912475], [3.089226, 2.466965, 4.830986], [5.535275, 4.960587, 14.382621], [6.763755, 1.273908, 15.433381], [5.535275, 3.264714, 15.922519], [6.765181, 5.382625, 16.422427], [5.535275, 7.382559, 17.065129], [6.764558, 2.063508, 17.680916], [5.535275, 4.139059, 18.195046], [6.764695, 6.16773, 18.796088], [3.076267, 0.823899, 0.328167], [4.306087, 2.909628, 0.884752], [3.075331, 4.944727, 1.47858], [4.304306, 6.973809, 2.080397], [3.075228, 1.671613, 2.589095], [4.311339, 3.737506, 3.206119], [3.07419, 5.725553, 3.86529], [4.308097, 0.47127, 4.348816], [4.304799, 6.949433, 13.895024], [5.535275, 1.685098, 13.390926], [4.306025, 3.686393, 12.753962], [5.535275, 5.746701, 12.136103], [4.30385, 0.439711, 11.618389], [5.535275, 2.470782, 11.020662], [4.310074, 4.50785, 10.432999], [5.535275, 6.588083, 9.867551], [4.307725, 1.248087, 9.283983], [5.535275, 3.274879, 8.672398], [4.310815, 5.334741, 8.157689], [5.535275, 0.030673, 7.556164], [4.31298, 2.025413, 6.892116], [5.535275, 4.159694, 6.389928], [4.311629, 6.167527, 5.90581], [5.535275, 2.461913, 4.848022], [0.616129, 4.957209, 14.382631], [1.845874, 1.274393, 15.432946], [0.615689, 3.262764, 15.923843], [1.845874, 5.381682, 16.422227], [0.616265, 7.382514, 17.061112], [1.845874, 2.063026, 17.680879], [0.615625, 4.137722, 18.196529], [1.845874, 6.166488, 18.793763], [5.535275, 0.824132, 0.331996], [6.764463, 2.909628, 0.884752], [5.535275, 4.946555, 1.478887], [6.766244, 6.973809, 2.080397], [5.535275, 1.673907, 2.593346], [6.759211, 3.737506, 3.206119], [5.535275, 5.732343, 3.859247], [6.762452, 0.47127, 4.348816], [6.765751, 6.949433, 13.895024], [0.615673, 1.686254, 13.391997], [6.764524, 3.686393, 12.753962], [0.616599, 5.744079, 12.138794], [6.766699, 0.439711, 11.618389], [0.615917, 2.471756, 11.020875], [6.760475, 4.50785, 10.432999], [0.616533, 6.579695, 9.877409], [6.762825, 1.248087, 9.283983], [0.610235, 3.281012, 8.676192], [6.759735, 5.334741, 8.157689], [0.595518, 0.008091, 7.574839], [6.757569, 2.025413, 6.892116], [0.61178, 4.18431, 6.377151], [6.758921, 6.167527, 5.90581], [0.602522, 2.466965, 4.830986]]}}, {"cell": "Σ9(221) tilt boundary with one Ga", "site": "in place of one Ni, 0.1 Å from site 2, with like sites only 2.46 Å apart, 11 neighbours at 2.31–2.91 Å and the next at 3.36", "energy_from_the_grain_eV": -0.116, "dft_version": "0.2.0", "k_mesh": [5, 5, 2], "energy_eV": -559084.4712803256, "stress_GPa": [[1.0031, -0.0, -0.0], [-0.0, -0.613, 0.047], [-0.0, 0.047, -1.0525]], "total_site_moment_bohr_magnetons": 74.32, "start_made_by": "relaxation in the learned potential PET-OMat", "start_angstrom": {"symbols": ["Ni", "Ni", "Ni", "Ni", "Ni", "Ni", "Ni", "Ni", "Ni", "Ni", "Ni", "Ni", "Ni", "Ni", "Ni", "Ni", "Ni", "Ni", "Ni", "Ni", "Ni", "Ni", "Ni", "Ni", "Ni", "Ni", "Ni", "Ni", "Ni", "Ni", "Ni", "Ni", "Ni", "Ni", "Ni", "Ni", "Ni", "Ni", "Ni", "Ni", "Ni", "Ni", "Ni", "Ni", "Ni", "Ni", "Ni", "Ni", "Ni", "Ni", "Ni", "Ni", "Ni", "Ni", "Ni", "Ni", "Ni", "Ni", "Ni", "Ni", "Ni", "Ni", "Ni", "Ni", "Ni", "Ni", "Ga", "Ni", "Ni", "Ni", "Ni", "Ni", "Ni", "Ni", "Ni", "Ni", "Ni", "Ni", "Ni", "Ni", "Ni", "Ni", "Ni", "Ni", "Ni", "Ni", "Ni", "Ni", "Ni", "Ni", "Ni", "Ni", "Ni", "Ni", "Ni", "Ni"], "cell": [[7.378801, 0.0, 0.0], [0.0, 7.378801, 0.0], [0.0, 0.0, 19.057389]], "positions": [[3.077039, 4.972656, 14.374947], [4.305475, 1.249831, 15.445499], [3.087681, 3.254734, 15.916234], [4.305475, 5.375502, 16.428157], [3.082498, 7.376169, 17.096492], [4.305475, 2.054887, 17.690222], [3.076311, 4.1292, 18.20239], [4.305475, 6.151693, 18.814639], [0.616074, 0.818785, 0.346349], [1.844779, 2.904909, 0.897075], [0.616074, 4.94055, 1.504619], [1.845846, 6.969382, 2.094221], [0.616074, 1.665962, 2.605754], [1.846405, 3.722084, 3.228059], [0.616074, 5.722829, 3.865645], [1.845901, 0.463658, 4.366049], [1.851159, 6.961464, 13.84121], [3.076494, 1.701381, 13.396507], [1.844943, 3.698233, 12.741793], [3.077665, 5.751833, 12.1167], [1.848196, 0.455144, 11.594697], [3.075957, 2.482605, 11.011057], [1.8465, 4.515028, 10.411215], [3.076592, 6.599417, 9.857189], [1.846162, 1.258599, 9.265233], [3.076025, 3.285788, 8.668172], [1.846331, 5.358573, 8.149291], [3.075982, 0.04018, 7.533632], [1.845997, 2.040352, 6.896233], [3.075951, 4.154676, 6.391341], [1.846117, 6.14485, 5.905249], [3.076456, 2.451702, 4.855827], [5.53391, 4.972656, 14.374947], [6.75247, 1.211046, 15.44025], [5.523268, 3.254734, 15.916234], [6.755504, 5.394489, 16.425248], [5.528452, 7.376169, 17.096492], [6.7603, 2.052626, 17.697672], [5.534638, 4.1292, 18.20239], [6.764647, 6.157162, 18.815373], [3.078772, 0.814896, 0.353893], [4.305475, 2.901962, 0.896534], [3.074427, 4.935465, 1.493486], [4.305475, 6.967316, 2.093161], [3.075541, 1.66626, 2.608338], [4.305475, 3.722677, 3.225311], [3.076204, 5.723203, 3.864576], [4.305475, 0.462625, 4.365957], [4.305475, 6.958995, 13.876576], [5.534456, 1.701381, 13.396507], [4.305475, 3.696441, 12.745486], [5.533285, 5.751833, 12.1167], [4.305475, 0.453548, 11.609481], [5.534992, 2.482605, 11.011057], [4.305475, 4.514014, 10.413301], [5.534357, 6.599417, 9.857189], [4.305475, 1.257445, 9.27012], [5.534925, 3.285788, 8.668172], [4.305475, 5.358593, 8.150836], [5.534967, 0.04018, 7.533632], [4.305475, 2.039701, 6.898017], [5.534999, 4.154676, 6.391341], [4.305475, 6.144802, 5.906018], [5.534494, 2.451702, 4.855827], [0.616074, 5.008289, 14.364964], [1.85848, 1.211046, 15.44025], [0.616074, 3.236253, 15.85454], [1.855446, 5.394489, 16.425248], [0.616074, 7.373245, 17.092979], [1.85065, 2.052626, 17.697672], [0.616074, 4.137268, 18.208896], [1.846303, 6.157162, 18.815373], [5.532178, 0.814896, 0.353893], [6.76617, 2.904909, 0.897075], [5.536522, 4.935465, 1.493486], [6.765103, 6.969382, 2.094221], [5.535409, 1.66626, 2.608338], [6.764545, 3.722084, 3.228059], [5.534745, 5.723203, 3.864576], [6.765049, 0.463658, 4.366049], [6.75979, 6.961464, 13.84121], [0.616074, 1.682402, 13.378272], [6.766007, 3.698233, 12.741793], [0.616074, 5.754588, 12.1046], [6.762754, 0.455144, 11.594697], [0.616074, 2.483643, 11.008187], [6.764449, 4.515028, 10.411215], [0.616074, 6.600808, 9.851006], [6.764787, 1.258599, 9.265233], [0.616074, 3.286669, 8.667046], [6.764618, 5.358573, 8.149291], [0.616074, 0.040692, 7.531201], [6.764953, 2.040352, 6.896233], [0.616074, 4.154811, 6.390089], [6.764832, 6.14485, 5.905249], [0.616074, 2.451167, 4.855016]]}, "relaxed_by_dft_angstrom": {"symbols": ["Ni", "Ni", "Ni", "Ni", "Ni", "Ni", "Ni", "Ni", "Ni", "Ni", "Ni", "Ni", "Ni", "Ni", "Ni", "Ni", "Ni", "Ni", "Ni", "Ni", "Ni", "Ni", "Ni", "Ni", "Ni", "Ni", "Ni", "Ni", "Ni", "Ni", "Ni", "Ni", "Ni", "Ni", "Ni", "Ni", "Ni", "Ni", "Ni", "Ni", "Ni", "Ni", "Ni", "Ni", "Ni", "Ni", "Ni", "Ni", "Ni", "Ni", "Ni", "Ni", "Ni", "Ni", "Ni", "Ni", "Ni", "Ni", "Ni", "Ni", "Ni", "Ni", "Ni", "Ni", "Ni", "Ni", "Ga", "Ni", "Ni", "Ni", "Ni", "Ni", "Ni", "Ni", "Ni", "Ni", "Ni", "Ni", "Ni", "Ni", "Ni", "Ni", "Ni", "Ni", "Ni", "Ni", "Ni", "Ni", "Ni", "Ni", "Ni", "Ni", "Ni", "Ni", "Ni", "Ni"], "cell": [[7.378801, 0.0, 0.0], [0.0, 7.378801, 0.0], [0.0, 0.0, 19.057389]], "positions": [[3.077035, 4.972289, 14.375837], [4.305475, 1.250326, 15.446735], [3.093692, 3.256181, 15.920038], [4.305475, 5.375087, 16.427701], [3.082439, 7.375732, 17.094589], [4.305475, 2.051137, 17.689739], [3.076928, 4.130348, 18.204067], [4.305475, 6.152671, 18.813338], [0.616074, 0.81743, 0.343132], [1.843797, 2.903007, 0.896831], [0.616074, 4.9418, 1.503207], [1.84574, 6.968243, 2.092986], [0.616074, 1.663467, 2.603878], [1.846373, 3.72078, 3.226774], [0.616074, 5.720737, 3.864199], [1.845978, 0.463634, 4.364082], [1.850187, 6.962719, 13.84718], [3.076766, 1.700486, 13.39633], [1.844992, 3.698671, 12.742468], [3.077892, 5.752817, 12.116957], [1.848236, 0.45427, 11.597717], [3.075707, 2.482301, 11.012139], [1.845774, 4.515269, 10.412506], [3.076856, 6.600293, 9.857303], [1.845973, 1.25872, 9.265749], [3.075769, 3.286168, 8.667475], [1.84627, 5.359056, 8.149822], [3.075948, 0.041087, 7.534595], [1.845867, 2.041961, 6.895807], [3.075701, 4.156449, 6.389617], [1.846188, 6.147097, 5.904936], [3.076222, 2.451013, 4.855214], [5.533915, 4.972289, 14.375837], [6.75066, 1.211165, 15.441238], [5.517258, 3.256181, 15.920038], [6.754604, 5.395022, 16.424008], [5.52851, 7.375732, 17.094589], [6.761344, 2.055728, 17.698546], [5.534022, 4.130348, 18.204067], [6.764024, 6.158936, 18.812751], [3.079303, 0.813413, 0.351858], [4.305475, 2.900431, 0.895105], [3.073577, 4.93456, 1.493126], [4.305475, 6.965576, 2.09277], [3.075452, 1.664651, 2.606847], [4.305475, 3.721534, 3.223834], [3.076439, 5.721455, 3.865704], [4.305475, 0.462643, 4.365813], [4.305475, 6.956573, 13.879002], [5.534184, 1.700486, 13.39633], [4.305475, 3.697307, 12.74506], [5.533057, 5.752817, 12.116957], [4.305475, 0.453764, 11.610658], [5.535243, 2.482301, 11.012139], [4.305475, 4.513278, 10.41382], [5.534094, 6.600293, 9.857303], [4.305475, 1.25797, 9.269881], [5.53518, 3.286168, 8.667475], [4.305475, 5.358282, 8.150952], [5.535002, 0.041087, 7.534595], [4.305475, 2.041217, 6.897296], [5.535248, 4.156449, 6.389617], [4.305475, 6.146748, 5.906375], [5.534728, 2.451013, 4.855214], [0.616074, 5.010096, 14.367027], [1.860289, 1.211165, 15.441238], [0.616074, 3.228667, 15.845418], [1.856345, 5.395022, 16.424008], [0.616074, 7.373177, 17.086126], [1.849606, 2.055728, 17.698546], [0.616074, 4.140685, 18.211708], [1.846925, 6.158936, 18.812751], [5.531647, 0.813413, 0.351858], [6.767153, 2.903007, 0.896831], [5.537373, 4.93456, 1.493126], [6.76521, 6.968243, 2.092986], [5.535498, 1.664651, 2.606847], [6.764576, 3.72078, 3.226774], [5.534511, 5.721455, 3.865704], [6.764971, 0.463634, 4.364082], [6.760763, 6.962719, 13.84718], [0.616074, 1.682616, 13.381447], [6.765957, 3.698671, 12.742468], [0.616074, 5.754871, 12.108203], [6.762714, 0.45427, 11.597717], [0.616074, 2.482201, 11.010142], [6.765175, 4.515269, 10.412506], [0.616074, 6.600494, 9.852787], [6.764977, 1.25872, 9.265749], [0.616074, 3.28655, 8.667047], [6.76468, 5.359056, 8.149822], [0.616074, 0.041479, 7.531938], [6.765082, 2.041961, 6.895807], [0.616074, 4.156632, 6.389053], [6.764762, 6.147097, 5.904936], [0.616074, 2.451026, 4.854192]]}}, {"cell": "clean Σ5(100) twist boundary", "dft_version": "0.2.0", "k_mesh": [4, 4, 2], "energy_eV": -584519.1276178955, "stress_GPa": [[1.8382, 0.0, -0.0], [0.0, 1.8382, -0.0], [-0.0, -0.0, 0.2944]], "total_site_moment_bohr_magnetons": 81.76, "start_made_by": "relaxation in the learned potential PET-OMat", "start_angstrom": {"symbols": ["Ni", "Ni", "Ni", "Ni", "Ni", "Ni", "Ni", "Ni", "Ni", "Ni", "Ni", "Ni", "Ni", "Ni", "Ni", "Ni", "Ni", "Ni", "Ni", "Ni", "Ni", "Ni", "Ni", "Ni", "Ni", "Ni", "Ni", "Ni", "Ni", "Ni", "Ni", "Ni", "Ni", "Ni", "Ni", "Ni", "Ni", "Ni", "Ni", "Ni", "Ni", "Ni", "Ni", "Ni", "Ni", "Ni", "Ni", "Ni", "Ni", "Ni", "Ni", "Ni", "Ni", "Ni", "Ni", "Ni", "Ni", "Ni", "Ni", "Ni", "Ni", "Ni", "Ni", "Ni", "Ni", "Ni", "Ni", "Ni", "Ni", "Ni", "Ni", "Ni", "Ni", "Ni", "Ni", "Ni", "Ni", "Ni", "Ni", "Ni", "Ni", "Ni", "Ni", "Ni", "Ni", "Ni", "Ni", "Ni", "Ni", "Ni", "Ni", "Ni", "Ni", "Ni", "Ni", "Ni", "Ni", "Ni", "Ni", "Ni"], "cell": [[7.378801, -2.4596, 0.0], [2.4596, 7.378801, 0.0], [0.0, 0.0, 17.910358]], "positions": [[7.440753, 2.481685, 14.490384], [2.401467, 2.464454, 14.490384], [2.470125, 4.872627, 14.490384], [4.92111, 2.47307, 14.270208], [7.372094, 0.073512, 14.490384], [8.627154, 3.716359, 16.165516], [3.704799, 3.686226, 16.165516], [6.13742, 1.259913, 16.165516], [1.215066, 1.22978, 16.165516], [8.61051, 1.243269, 16.227133], [7.38071, -2.446131, 0.010575], [7.368825, 0.003515, 0.010575], [7.370756, 2.484954, 0.010575], [2.471463, 2.461185, 0.010575], [2.473394, 4.942624, 0.010575], [1.215066, 1.22978, 1.765991], [8.61051, 1.243269, 1.704374], [8.627154, 3.716359, 1.765991], [3.704799, 3.686226, 1.765991], [6.13742, 1.259913, 1.765991], [2.401467, 2.464454, 3.441123], [2.470125, 4.872627, 3.441123], [7.38071, -2.446131, 3.661299], [7.372094, 0.073512, 3.441123], [7.440753, 2.481685, 3.441123], [2.750388, 5.713415, 12.396301], [7.091832, -0.767276, 12.396301], [6.599965, 2.761948, 12.396301], [8.61051, 1.243269, 12.616478], [3.242254, 2.184191, 12.396301], [6.909568, 1.00253, 10.72117], [1.472448, 2.001927, 10.72117], [8.369771, 2.944212, 10.72117], [2.932652, 3.943609, 10.72117], [7.38071, -2.446131, 10.659552], [8.61051, 1.243269, 8.965753], [3.184296, 2.223574, 8.965753], [2.711005, 5.655456, 8.965753], [7.131214, -0.709317, 8.965753], [6.657924, 2.722565, 8.965753], [2.932652, 3.943609, 7.210337], [4.92111, 2.47307, 7.271954], [6.909568, 1.00253, 7.210337], [1.472448, 2.001927, 7.210337], [8.369771, 2.944212, 7.210337], [7.091832, -0.767276, 5.535205], [6.599965, 2.761948, 5.535205], [8.61051, 1.243269, 5.315029], [3.242254, 2.184191, 5.535205], [2.750388, 5.713415, 5.535205], [2.521552, 0.022085, 14.490384], [7.320667, 4.924054, 14.490384], [4.929725, -0.046574, 14.490384], [7.38071, -2.446131, 14.270208], [4.912494, 4.992713, 14.490384], [3.707953, 1.256759, 16.165516], [6.164399, -1.232974, 16.165516], [3.67782, 6.179113, 16.165516], [6.134266, 3.68938, 16.165516], [3.69131, -1.216331, 16.227133], [4.92111, 2.47307, 0.010575], [4.909225, 4.922716, 0.010575], [2.451556, 0.025354, 0.010575], [7.390664, 4.920785, 0.010575], [4.932995, 0.023423, 0.010575], [6.134266, 3.68938, 1.765991], [3.69131, -1.216331, 1.704374], [3.707953, 1.256759, 1.765991], [6.164399, -1.232974, 1.765991], [3.67782, 6.179113, 1.765991], [7.320667, 4.924054, 3.441123], [4.929725, -0.046574, 3.441123], [4.92111, 2.47307, 3.661299], [4.912494, 4.992713, 3.441123], [2.521552, 0.022085, 3.441123], [5.209988, 0.794214, 12.396301], [4.632232, 4.151925, 12.396301], [1.680764, 0.302347, 12.396301], [3.69131, -1.216331, 12.616478], [8.161455, 4.643792, 12.396301], [4.449968, 5.921731, 10.72117], [6.391649, 4.461528, 10.72117], [3.450571, 0.484611, 10.72117], [5.392252, -0.975592, 10.72117], [4.92111, 2.47307, 10.659552], [3.69131, -1.216331, 8.965753], [8.103496, 4.683174, 8.965753], [5.170605, 0.736255, 8.965753], [4.671614, 4.209884, 8.965753], [1.738723, 0.262965, 8.965753], [5.392252, -0.975592, 7.210337], [7.38071, -2.446131, 7.271954], [4.449968, 5.921731, 7.210337], [6.391649, 4.461528, 7.210337], [3.450571, 0.484611, 7.210337], [4.632232, 4.151925, 5.535205], [1.680764, 0.302347, 5.535205], [3.69131, -1.216331, 5.315029], [8.161455, 4.643792, 5.535205], [5.209988, 0.794214, 5.535205]]}, "relaxed_by_dft_angstrom": {"symbols": ["Ni", "Ni", "Ni", "Ni", "Ni", "Ni", "Ni", "Ni", "Ni", "Ni", "Ni", "Ni", "Ni", "Ni", "Ni", "Ni", "Ni", "Ni", "Ni", "Ni", "Ni", "Ni", "Ni", "Ni", "Ni", "Ni", "Ni", "Ni", "Ni", "Ni", "Ni", "Ni", "Ni", "Ni", "Ni", "Ni", "Ni", "Ni", "Ni", "Ni", "Ni", "Ni", "Ni", "Ni", "Ni", "Ni", "Ni", "Ni", "Ni", "Ni", "Ni", "Ni", "Ni", "Ni", "Ni", "Ni", "Ni", "Ni", "Ni", "Ni", "Ni", "Ni", "Ni", "Ni", "Ni", "Ni", "Ni", "Ni", "Ni", "Ni", "Ni", "Ni", "Ni", "Ni", "Ni", "Ni", "Ni", "Ni", "Ni", "Ni", "Ni", "Ni", "Ni", "Ni", "Ni", "Ni", "Ni", "Ni", "Ni", "Ni", "Ni", "Ni", "Ni", "Ni", "Ni", "Ni", "Ni", "Ni", "Ni", "Ni"], "cell": [[7.378801, -2.4596, 0.0], [2.4596, 7.378801, 0.0], [0.0, 0.0, 17.910358]], "positions": [[7.438631, 2.476388, 14.48722], [2.403589, 2.469751, 14.48722], [2.464828, 4.874749, 14.48722], [4.92111, 2.47307, 14.270593], [7.377391, 0.07139, 14.48722], [8.626785, 3.713868, 16.164908], [3.702307, 3.686595, 16.164908], [6.139912, 1.259544, 16.164908], [1.215434, 1.232271, 16.164908], [8.61051, 1.24327, 16.226609], [7.38071, -2.446131, 0.010574], [7.368129, 0.004478, 0.010574], [7.371718, 2.485651, 0.010574], [2.470501, 2.460488, 0.010574], [2.474091, 4.941661, 0.010574], [1.215434, 1.232271, 1.766598], [8.61051, 1.24327, 1.704898], [8.626785, 3.713868, 1.766598], [3.702307, 3.686595, 1.766598], [6.139912, 1.259544, 1.766598], [2.403589, 2.469751, 3.444287], [2.464828, 4.874749, 3.444287], [7.38071, -2.446131, 3.660914], [7.377391, 0.07139, 3.444287], [7.438631, 2.476388, 3.444287], [2.744877, 5.714895, 12.399466], [7.097343, -0.768756, 12.399466], [6.598485, 2.756437, 12.399466], [8.61051, 1.24327, 12.616093], [3.243735, 2.189702, 12.399466], [6.907353, 1.003731, 10.721777], [1.471248, 1.999712, 10.721777], [8.370971, 2.946427, 10.721777], [2.934866, 3.942408, 10.721777], [7.38071, -2.446131, 10.660077], [8.61051, 1.24327, 8.965753], [3.184647, 2.222439, 8.965753], [2.71214, 5.655807, 8.965753], [7.13008, -0.709668, 8.965753], [6.657572, 2.7237, 8.965753], [2.934866, 3.942408, 7.209729], [4.92111, 2.47307, 7.27143], [6.907353, 1.003731, 7.209729], [1.471248, 1.999712, 7.209729], [8.370971, 2.946427, 7.209729], [7.097343, -0.768756, 5.532041], [6.598485, 2.756437, 5.532041], [8.61051, 1.24327, 5.315414], [3.243735, 2.189702, 5.532041], [2.744877, 5.714895, 5.532041], [2.51943, 0.016788, 14.48722], [7.322789, 4.929351, 14.48722], [4.924429, -0.044452, 14.48722], [7.38071, -2.446131, 14.270593], [4.917791, 4.990591, 14.48722], [3.707585, 1.254267, 16.164908], [6.161908, -1.232606, 16.164908], [3.680312, 6.178745, 16.164908], [6.134635, 3.691872, 16.164908], [3.69131, -1.216331, 16.226609], [4.92111, 2.47307, 0.010574], [4.908528, 4.923678, 0.010574], [2.452518, 0.026051, 0.010574], [7.389702, 4.920088, 0.010574], [4.933691, 0.022461, 0.010574], [6.134635, 3.691872, 1.766598], [3.69131, -1.216331, 1.704898], [3.707585, 1.254267, 1.766598], [6.161908, -1.232606, 1.766598], [3.680312, 6.178745, 1.766598], [7.322789, 4.929351, 3.444287], [4.924429, -0.044452, 3.444287], [4.92111, 2.47307, 3.660914], [4.917791, 4.990591, 3.444287], [2.51943, 0.016788, 3.444287], [5.204477, 0.795695, 12.399466], [4.637742, 4.150444, 12.399466], [1.679284, 0.296837, 12.399466], [3.69131, -1.216331, 12.616093], [8.162935, 4.649302, 12.399466], [4.447753, 5.922931, 10.721777], [6.390448, 4.459313, 10.721777], [3.451771, 0.486826, 10.721777], [5.394467, -0.976792, 10.721777], [4.92111, 2.47307, 10.660077], [3.69131, -1.216331, 8.965753], [8.103848, 4.68204, 8.965753], [5.17174, 0.736607, 8.965753], [4.670479, 4.209532, 8.965753], [1.738372, 0.264099, 8.965753], [5.394467, -0.976792, 7.209729], [7.38071, -2.446131, 7.27143], [4.447753, 5.922931, 7.209729], [6.390448, 4.459313, 7.209729], [3.451771, 0.486826, 7.209729], [4.637742, 4.150444, 5.532041], [1.679284, 0.296837, 5.532041], [3.69131, -1.216331, 5.315414], [8.162935, 4.649302, 5.532041], [5.204477, 0.795695, 5.532041]]}}, {"cell": "Σ5(100) twist boundary with one Ga", "site": "in place of one Ni, 0.1 Å from site 1, with like sites only 2.27 Å apart, 10 neighbours at 2.30–2.57 Å and the next at 3.10", "energy_from_the_grain_eV": -0.244, "dft_version": "0.2.0", "k_mesh": [4, 4, 2], "energy_eV": -582465.2199420349, "stress_GPa": [[1.4405, -0.0234, -0.0164], [-0.0234, 1.3993, -0.2198], [-0.0164, -0.2198, -0.152]], "total_site_moment_bohr_magnetons": 79.46, "start_made_by": "relaxation in the learned potential PET-OMat", "start_angstrom": {"symbols": ["Ni", "Ni", "Ni", "Ni", "Ni", "Ni", "Ni", "Ni", "Ni", "Ni", "Ni", "Ni", "Ni", "Ni", "Ni", "Ni", "Ni", "Ni", "Ni", "Ni", "Ni", "Ni", "Ni", "Ni", "Ni", "Ni", "Ga", "Ni", "Ni", "Ni", "Ni", "Ni", "Ni", "Ni", "Ni", "Ni", "Ni", "Ni", "Ni", "Ni", "Ni", "Ni", "Ni", "Ni", "Ni", "Ni", "Ni", "Ni", "Ni", "Ni", "Ni", "Ni", "Ni", "Ni", "Ni", "Ni", "Ni", "Ni", "Ni", "Ni", "Ni", "Ni", "Ni", "Ni", "Ni", "Ni", "Ni", "Ni", "Ni", "Ni", "Ni", "Ni", "Ni", "Ni", "Ni", "Ni", "Ni", "Ni", "Ni", "Ni", "Ni", "Ni", "Ni", "Ni", "Ni", "Ni", "Ni", "Ni", "Ni", "Ni", "Ni", "Ni", "Ni", "Ni", "Ni", "Ni", "Ni", "Ni", "Ni", "Ni"], "cell": [[7.378801, -2.4596, 0.0], [2.4596, 7.378801, 0.0], [0.0, 0.0, 17.910358]], "positions": [[7.447318, 2.523166, 14.481636], [2.416851, 2.502029, 14.50509], [2.466741, 4.901125, 14.501629], [4.923943, 2.490935, 14.280636], [7.387991, 0.107276, 14.524581], [8.631887, 3.742937, 16.178348], [3.71119, 3.716764, 16.175224], [6.144807, 1.298721, 16.17859], [1.226422, 1.25868, 16.177663], [8.620298, 1.282107, 16.241672], [7.388734, -2.417862, 0.019742], [7.375938, 0.034441, 0.017464], [7.37626, 2.515957, 0.021186], [2.476423, 2.489664, 0.020367], [2.481582, 4.97052, 0.022048], [1.221304, 1.259272, 1.775407], [8.613374, 1.270642, 1.71189], [8.632816, 3.741076, 1.772047], [3.709691, 3.713036, 1.773871], [6.1474, 1.286559, 1.774835], [2.410746, 2.499697, 3.443769], [2.468335, 4.898087, 3.443993], [7.385872, -2.431297, 3.664255], [7.38052, 0.095284, 3.454437], [7.447018, 2.507085, 3.455304], [2.758397, 5.695587, 12.399777], [7.079218, -0.79139, 12.43859], [6.576451, 2.708602, 12.391083], [8.620703, 1.258067, 12.622493], [3.221919, 2.180312, 12.406653], [6.89608, 0.98812, 10.706831], [1.476007, 1.984054, 10.712766], [8.367731, 2.919115, 10.714265], [2.933337, 3.925724, 10.718684], [7.375898, -2.480477, 10.65421], [8.606031, 1.219815, 8.962646], [3.185521, 2.204086, 8.953957], [2.708978, 5.629364, 8.958679], [7.1245, -0.733222, 8.966925], [6.650371, 2.709168, 8.958983], [2.930539, 3.923863, 7.205748], [4.913863, 2.453778, 7.269448], [6.903464, 0.98284, 7.213703], [1.465974, 1.980682, 7.207991], [8.366462, 2.927192, 7.210448], [7.091774, -0.783905, 5.529606], [6.592177, 2.732154, 5.541226], [8.609754, 1.236085, 5.31804], [3.236778, 2.167412, 5.528193], [2.741773, 5.701112, 5.539016], [2.532287, 0.049125, 14.493548], [7.330836, 4.974182, 14.51035], [4.926297, -0.011121, 14.512141], [7.394656, -2.439345, 14.293937], [4.917964, 5.018437, 14.483235], [3.712594, 1.284924, 16.180794], [6.169248, -1.202835, 16.183712], [3.690309, 6.203377, 16.176458], [6.139727, 3.723241, 16.170559], [3.69241, -1.186855, 16.239027], [4.928493, 2.504439, 0.020923], [4.915114, 4.951464, 0.020943], [2.458249, 0.053689, 0.022351], [7.393476, 4.947869, 0.019917], [4.940221, 0.051754, 0.019757], [6.140189, 3.718677, 1.777271], [3.694892, -1.18911, 1.712172], [3.714005, 1.281257, 1.771678], [6.169579, -1.205541, 1.770747], [3.687435, 6.205451, 1.77557], [7.331596, 4.959842, 3.442809], [4.929067, -0.022056, 3.443162], [4.925364, 2.486666, 3.665403], [4.921322, 5.015375, 3.455014], [2.528802, 0.047788, 3.454594], [5.162481, 0.791599, 12.399338], [4.64064, 4.131137, 12.403244], [1.701366, 0.248732, 12.392198], [3.704605, -1.24111, 12.620574], [8.144601, 4.566513, 12.4272], [4.452816, 5.897572, 10.713972], [6.388985, 4.427415, 10.723117], [3.445501, 0.469512, 10.714687], [5.377388, -1.009019, 10.720241], [4.905008, 2.452444, 10.652758], [3.681667, -1.239934, 8.95884], [8.098383, 4.661981, 8.96507], [5.166316, 0.712596, 8.963285], [4.667043, 4.188816, 8.961062], [1.731951, 0.245884, 8.964229], [5.390383, -0.997288, 7.208601], [7.37254, -2.464347, 7.272238], [4.445159, 5.904368, 7.209728], [6.387089, 4.44017, 7.205984], [3.446995, 0.467199, 7.209407], [4.634075, 4.135107, 5.528452], [1.671825, 0.275525, 5.53863], [3.692429, -1.223761, 5.318964], [8.157442, 4.625203, 5.526246], [5.200719, 0.780765, 5.538005]]}, "relaxed_by_dft_angstrom": {"symbols": ["Ni", "Ni", "Ni", "Ni", "Ni", "Ni", "Ni", "Ni", "Ni", "Ni", "Ni", "Ni", "Ni", "Ni", "Ni", "Ni", "Ni", "Ni", "Ni", "Ni", "Ni", "Ni", "Ni", "Ni", "Ni", "Ni", "Ga", "Ni", "Ni", "Ni", "Ni", "Ni", "Ni", "Ni", "Ni", "Ni", "Ni", "Ni", "Ni", "Ni", "Ni", "Ni", "Ni", "Ni", "Ni", "Ni", "Ni", "Ni", "Ni", "Ni", "Ni", "Ni", "Ni", "Ni", "Ni", "Ni", "Ni", "Ni", "Ni", "Ni", "Ni", "Ni", "Ni", "Ni", "Ni", "Ni", "Ni", "Ni", "Ni", "Ni", "Ni", "Ni", "Ni", "Ni", "Ni", "Ni", "Ni", "Ni", "Ni", "Ni", "Ni", "Ni", "Ni", "Ni", "Ni", "Ni", "Ni", "Ni", "Ni", "Ni", "Ni", "Ni", "Ni", "Ni", "Ni", "Ni", "Ni", "Ni", "Ni", "Ni"], "cell": [[7.378801, -2.4596, 0.0], [2.4596, 7.378801, 0.0], [0.0, 0.0, 17.910358]], "positions": [[7.451301, 2.536875, 14.476403], [2.416498, 2.508395, 14.506651], [2.468062, 4.906386, 14.503824], [4.925244, 2.497093, 14.281657], [7.383464, 0.108882, 14.525324], [8.633815, 3.746692, 16.178282], [3.712113, 3.721657, 16.175387], [6.144009, 1.307254, 16.177559], [1.226088, 1.264362, 16.178171], [8.618831, 1.287596, 16.237846], [7.388754, -2.413551, 0.020172], [7.376873, 0.039269, 0.017273], [7.376354, 2.519063, 0.020519], [2.475612, 2.494093, 0.01985], [2.482077, 4.974773, 0.020711], [1.221804, 1.263021, 1.776037], [8.613387, 1.275722, 1.711467], [8.633806, 3.744752, 1.771763], [3.710269, 3.716736, 1.772408], [6.147803, 1.290198, 1.775341], [2.412072, 2.505887, 3.442634], [2.469679, 4.901066, 3.443164], [7.386767, -2.429974, 3.66429], [7.381049, 0.09882, 3.45545], [7.448396, 2.51304, 3.45598], [2.758626, 5.691942, 12.398682], [7.075991, -0.798698, 12.436405], [6.574033, 2.698767, 12.386469], [8.620083, 1.251699, 12.620281], [3.219683, 2.167575, 12.410749], [6.896082, 0.984513, 10.700773], [1.479083, 1.979063, 10.712822], [8.36695, 2.914749, 10.710619], [2.932671, 3.922642, 10.720255], [7.37351, -2.487601, 10.65402], [8.606678, 1.214191, 8.961612], [3.186767, 2.201428, 8.953559], [2.708282, 5.6237, 8.9581], [7.124881, -0.736741, 8.968589], [6.649381, 2.706338, 8.959139], [2.928825, 3.919758, 7.203773], [4.912464, 2.449757, 7.26856], [6.90525, 0.979203, 7.213632], [1.46634, 1.975412, 7.208317], [8.365837, 2.924133, 7.211993], [7.092201, -0.787782, 5.527114], [6.59246, 2.72696, 5.543097], [8.609731, 1.232996, 5.318603], [3.236001, 2.159622, 5.525423], [2.740037, 5.697658, 5.540388], [2.534959, 0.0599, 14.495431], [7.333443, 4.986628, 14.514311], [4.928266, -0.002428, 14.519521], [7.394611, -2.432876, 14.294729], [4.918152, 5.027776, 14.479921], [3.712712, 1.290654, 16.184233], [6.168757, -1.19824, 16.187534], [3.69098, 6.20889, 16.175415], [6.141174, 3.72929, 16.168948], [3.690908, -1.179614, 16.241822], [4.929029, 2.510635, 0.021283], [4.91566, 4.956151, 0.021033], [2.457555, 0.057709, 0.02343], [7.393196, 4.950372, 0.020135], [4.941794, 0.056225, 0.020617], [6.141438, 3.722283, 1.778176], [3.694604, -1.184248, 1.712341], [3.714585, 1.285592, 1.770575], [6.170153, -1.202497, 1.770397], [3.687754, 6.209031, 1.776965], [7.332053, 4.965777, 3.443079], [4.929722, -0.017795, 3.441531], [4.926477, 2.489013, 3.664792], [4.921884, 5.019248, 3.456063], [2.530757, 0.054507, 3.456581], [5.169111, 0.784467, 12.402329], [4.637269, 4.124329, 12.404846], [1.702863, 0.234284, 12.391674], [3.709623, -1.24405, 12.617298], [8.138162, 4.550598, 12.433419], [4.452566, 5.8941, 10.711728], [6.38892, 4.422407, 10.722421], [3.4463, 0.464292, 10.716159], [5.373632, -1.016785, 10.717064], [4.901381, 2.445144, 10.65197], [3.678366, -1.244605, 8.958307], [8.097838, 4.658923, 8.964442], [5.165786, 0.708793, 8.961488], [4.665683, 4.184569, 8.959831], [1.732214, 0.241761, 8.964406], [5.39039, -0.99968, 7.208781], [7.370465, -2.467692, 7.273569], [4.444405, 5.900312, 7.209979], [6.386898, 4.436105, 7.205966], [3.446931, 0.463361, 7.210658], [4.632805, 4.130914, 5.525826], [1.670439, 0.268332, 5.54099], [3.691749, -1.226067, 5.319854], [8.156031, 4.620375, 5.525744], [5.202277, 0.776255, 5.539038]]}}, {"cell": "Σ5(100) twist boundary with one Ga", "site": "in place of one Ni, 0.0 Å from site 2, 12 neighbours at 2.55–2.57 Å and the next at 3.44", "energy_from_the_grain_eV": -0.244, "dft_version": "0.2.0", "k_mesh": [4, 4, 2], "energy_eV": -582465.2199685276, "stress_GPa": [[1.4277, -0.0, -0.0], [-0.0, 1.4277, 0.0], [-0.0, 0.0, -0.1421]], "total_site_moment_bohr_magnetons": 79.49, "start_made_by": "relaxation in the learned potential PET-OMat", "start_angstrom": {"symbols": ["Ni", "Ni", "Ni", "Ga", "Ni", "Ni", "Ni", "Ni", "Ni", "Ni", "Ni", "Ni", "Ni", "Ni", "Ni", "Ni", "Ni", "Ni", "Ni", "Ni", "Ni", "Ni", "Ni", "Ni", "Ni", "Ni", "Ni", "Ni", "Ni", "Ni", "Ni", "Ni", "Ni", "Ni", "Ni", "Ni", "Ni", "Ni", "Ni", "Ni", "Ni", "Ni", "Ni", "Ni", "Ni", "Ni", "Ni", "Ni", "Ni", "Ni", "Ni", "Ni", "Ni", "Ni", "Ni", "Ni", "Ni", "Ni", "Ni", "Ni", "Ni", "Ni", "Ni", "Ni", "Ni", "Ni", "Ni", "Ni", "Ni", "Ni", "Ni", "Ni", "Ni", "Ni", "Ni", "Ni", "Ni", "Ni", "Ni", "Ni", "Ni", "Ni", "Ni", "Ni", "Ni", "Ni", "Ni", "Ni", "Ni", "Ni", "Ni", "Ni", "Ni", "Ni", "Ni", "Ni", "Ni", "Ni", "Ni", "Ni"], "cell": [[7.378801, -2.4596, 0.0], [2.4596, 7.378801, 0.0], [0.0, 0.0, 17.910358]], "positions": [[7.466597, 2.47983, 14.489272], [2.377057, 2.473246, 14.489272], [2.4762, 4.881484, 14.493066], [4.921827, 2.476538, 14.278915], [7.367453, 0.071593, 14.493066], [8.632242, 3.715572, 16.178075], [3.696906, 3.699228, 16.182037], [6.146748, 1.253849, 16.182037], [1.211411, 1.237505, 16.178075], [8.611227, 1.246738, 16.238085], [7.381427, -2.442662, 0.02438], [7.372413, 0.003761, 0.025772], [7.372733, 2.488846, 0.021336], [2.47092, 2.464231, 0.021336], [2.471242, 4.949316, 0.025772], [1.215935, 1.236075, 1.777737], [8.611227, 1.246738, 1.714688], [8.627718, 3.717001, 1.777737], [3.702996, 3.689801, 1.773918], [6.140658, 1.263276, 1.773918], [2.404839, 2.473621, 3.451138], [2.466559, 4.877664, 3.45088], [7.381427, -2.442662, 3.669818], [7.377094, 0.075413, 3.45088], [7.438815, 2.479456, 3.451138], [2.743655, 5.717596, 12.400506], [7.099999, -0.764519, 12.400506], [6.60615, 2.753689, 12.389344], [8.611227, 1.246738, 12.614712], [3.237505, 2.199387, 12.389344], [6.909174, 1.005625, 10.719093], [1.466559, 2.0015, 10.717595], [8.377094, 2.951577, 10.717595], [2.934479, 3.947452, 10.719093], [7.381427, -2.442662, 10.661452], [8.611227, 1.246738, 8.964982], [3.18416, 2.225301, 8.966486], [2.71164, 5.659891, 8.965255], [7.132014, -0.706814, 8.965255], [6.659492, 2.727775, 8.966486], [2.934902, 3.945586, 7.211908], [4.921827, 2.476538, 7.274739], [6.90875, 1.00749, 7.211908], [1.472652, 2.002519, 7.21243], [8.371001, 2.950557, 7.21243], [7.098596, -0.765101, 5.536544], [6.598795, 2.76053, 5.536597], [8.611227, 1.246738, 5.320314], [3.24486, 2.192547, 5.536597], [2.745058, 5.718177, 5.536544], [2.516882, 0.030911, 14.493066], [7.326772, 4.922165, 14.493066], [4.92512, -0.068231, 14.489272], [7.381427, -2.442662, 14.276826], [4.918535, 5.021308, 14.489272], [3.699138, 1.251617, 16.182037], [6.16086, -1.233877, 16.178075], [3.682794, 6.186954, 16.178075], [6.144516, 3.70146, 16.182037], [3.692027, -1.212862, 16.238085], [4.921827, 2.476538, 0.018604], [4.90952, 4.927445, 0.021336], [2.449049, 0.025953, 0.025772], [7.394605, 4.927123, 0.025772], [4.934133, 0.025632, 0.021336], [6.135089, 3.695369, 1.773918], [3.692027, -1.212862, 1.714688], [3.708565, 1.257707, 1.773918], [6.162289, -1.229354, 1.777737], [3.681365, 6.18243, 1.777737], [7.322953, 4.931806, 3.45088], [4.924745, -0.040449, 3.451138], [4.921827, 2.476538, 3.667133], [4.91891, 4.993526, 3.451138], [2.520701, 0.02127, 3.45088], [5.198978, 0.792216, 12.389344], [4.644676, 4.16086, 12.389344], [1.680768, 0.298367, 12.400506], [3.692027, -1.212862, 12.614712], [8.162884, 4.654709, 12.400506], [4.446789, 5.931806, 10.717595], [6.39274, 4.463885, 10.719093], [3.450913, 0.489191, 10.719093], [5.396866, -0.978729, 10.717595], [4.921827, 2.476538, 10.652116], [3.692027, -1.212862, 8.964982], [8.105181, 4.686727, 8.965255], [5.173064, 0.738873, 8.966486], [4.67059, 4.214204, 8.966486], [1.738474, 0.26635, 8.965255], [5.395846, -0.972636, 7.21243], [7.381427, -2.442662, 7.27224], [4.447809, 5.925713, 7.21243], [6.390875, 4.463462, 7.211908], [3.452778, 0.489615, 7.211908], [4.637835, 4.153505, 5.536597], [1.680187, 0.29977, 5.536544], [3.692027, -1.212862, 5.320314], [8.163466, 4.653306, 5.536544], [5.205818, 0.799571, 5.536597]]}, "relaxed_by_dft_angstrom": {"symbols": ["Ni", "Ni", "Ni", "Ga", "Ni", "Ni", "Ni", "Ni", "Ni", "Ni", "Ni", "Ni", "Ni", "Ni", "Ni", "Ni", "Ni", "Ni", "Ni", "Ni", "Ni", "Ni", "Ni", "Ni", "Ni", "Ni", "Ni", "Ni", "Ni", "Ni", "Ni", "Ni", "Ni", "Ni", "Ni", "Ni", "Ni", "Ni", "Ni", "Ni", "Ni", "Ni", "Ni", "Ni", "Ni", "Ni", "Ni", "Ni", "Ni", "Ni", "Ni", "Ni", "Ni", "Ni", "Ni", "Ni", "Ni", "Ni", "Ni", "Ni", "Ni", "Ni", "Ni", "Ni", "Ni", "Ni", "Ni", "Ni", "Ni", "Ni", "Ni", "Ni", "Ni", "Ni", "Ni", "Ni", "Ni", "Ni", "Ni", "Ni", "Ni", "Ni", "Ni", "Ni", "Ni", "Ni", "Ni", "Ni", "Ni", "Ni", "Ni", "Ni", "Ni", "Ni", "Ni", "Ni", "Ni", "Ni", "Ni", "Ni"], "cell": [[7.378801, -2.4596, 0.0], [2.4596, 7.378801, 0.0], [0.0, 0.0, 17.910358]], "positions": [[7.466597, 2.479831, 14.489272], [2.377057, 2.473246, 14.489272], [2.4762, 4.881484, 14.493066], [4.921827, 2.476538, 14.278915], [7.367454, 0.071593, 14.493066], [8.632242, 3.715572, 16.178075], [3.696906, 3.699228, 16.182037], [6.146748, 1.253849, 16.182037], [1.211411, 1.237505, 16.178075], [8.611227, 1.246738, 16.238085], [7.381427, -2.442662, 0.02438], [7.372412, 0.003761, 0.025772], [7.372733, 2.488845, 0.021336], [2.47092, 2.464231, 0.021336], [2.471242, 4.949316, 0.025772], [1.215935, 1.236076, 1.777737], [8.611227, 1.246738, 1.714688], [8.627719, 3.717001, 1.777737], [3.702996, 3.689801, 1.773918], [6.140658, 1.263276, 1.773918], [2.404839, 2.473621, 3.451138], [2.466559, 4.877664, 3.45088], [7.381427, -2.442662, 3.669818], [7.377095, 0.075413, 3.45088], [7.438815, 2.479456, 3.451138], [2.743655, 5.717596, 12.400506], [7.099998, -0.764519, 12.400506], [6.606149, 2.753689, 12.389344], [8.611227, 1.246738, 12.614712], [3.237505, 2.199387, 12.389344], [6.909174, 1.005625, 10.719093], [1.466559, 2.0015, 10.717595], [8.377094, 2.951577, 10.717595], [2.93448, 3.947452, 10.719093], [7.381427, -2.442662, 10.661452], [8.611227, 1.246738, 8.964982], [3.184161, 2.225301, 8.966486], [2.711639, 5.659891, 8.965255], [7.132015, -0.706815, 8.965255], [6.659493, 2.727775, 8.966486], [2.934903, 3.945587, 7.211908], [4.921827, 2.476538, 7.274739], [6.908751, 1.00749, 7.211908], [1.472652, 2.00252, 7.21243], [8.371001, 2.950557, 7.21243], [7.098595, -0.765101, 5.536544], [6.598794, 2.76053, 5.536597], [8.611227, 1.246738, 5.320314], [3.24486, 2.192547, 5.536597], [2.745058, 5.718178, 5.536544], [2.516882, 0.030912, 14.493066], [7.326772, 4.922165, 14.493066], [4.925119, -0.068231, 14.489272], [7.381427, -2.442662, 14.276826], [4.918535, 5.021308, 14.489272], [3.699138, 1.251617, 16.182037], [6.16086, -1.233877, 16.178075], [3.682794, 6.186954, 16.178075], [6.144516, 3.70146, 16.182037], [3.692027, -1.212862, 16.238085], [4.921827, 2.476538, 0.018604], [4.90952, 4.927445, 0.021336], [2.449049, 0.025953, 0.025772], [7.394605, 4.927124, 0.025772], [4.934134, 0.025632, 0.021336], [6.135089, 3.695369, 1.773918], [3.692027, -1.212862, 1.714688], [3.708565, 1.257707, 1.773918], [6.162289, -1.229353, 1.777737], [3.681364, 6.18243, 1.777737], [7.322953, 4.931806, 3.45088], [4.924744, -0.040449, 3.451138], [4.921827, 2.476538, 3.667133], [4.918909, 4.993526, 3.451138], [2.520701, 0.021271, 3.45088], [5.198978, 0.792216, 12.389344], [4.644676, 4.160861, 12.389344], [1.680769, 0.298367, 12.400506], [3.692027, -1.212862, 12.614712], [8.162885, 4.65471, 12.400506], [4.446788, 5.931806, 10.717595], [6.39274, 4.463886, 10.719093], [3.450913, 0.489191, 10.719093], [5.396865, -0.978729, 10.717595], [4.921827, 2.476538, 10.652116], [3.692027, -1.212862, 8.964982], [8.10518, 4.686726, 8.965255], [5.173064, 0.738873, 8.966486], [4.67059, 4.214204, 8.966486], [1.738474, 0.266351, 8.965255], [5.395846, -0.972636, 7.21243], [7.381427, -2.442662, 7.27224], [4.447808, 5.925713, 7.21243], [6.390875, 4.463462, 7.211908], [3.452779, 0.489615, 7.211908], [4.637835, 4.153506, 5.536597], [1.680188, 0.29977, 5.536544], [3.692027, -1.212862, 5.320314], [8.163466, 4.653307, 5.536544], [5.205818, 0.799571, 5.536597]]}}, {"cell": "Σ5(100) twist boundary with one Ga", "site": "in place of one Ni, 0.0 Å from site 3, with like sites only 2.43 Å apart, 12 neighbours at 2.43–2.57 Å and the next at 3.42", "energy_from_the_grain_eV": -0.043, "dft_version": "0.2.0", "k_mesh": [4, 4, 2], "energy_eV": -582465.0193924186, "stress_GPa": [[1.3879, -0.0016, 0.0496], [-0.0016, 1.4415, 0.1499], [0.0496, 0.1499, -0.1285]], "total_site_moment_bohr_magnetons": 79.4, "start_made_by": "relaxation in the learned potential PET-OMat", "start_angstrom": {"symbols": ["Ni", "Ni", "Ni", "Ni", "Ni", "Ni", "Ni", "Ni", "Ni", "Ni", "Ni", "Ni", "Ni", "Ni", "Ni", "Ni", "Ni", "Ni", "Ni", "Ni", "Ni", "Ni", "Ni", "Ni", "Ni", "Ni", "Ni", "Ni", "Ni", "Ni", "Ni", "Ni", "Ni", "Ni", "Ni", "Ni", "Ni", "Ni", "Ni", "Ni", "Ni", "Ni", "Ni", "Ni", "Ni", "Ni", "Ni", "Ni", "Ni", "Ni", "Ni", "Ni", "Ni", "Ni", "Ni", "Ni", "Ni", "Ni", "Ni", "Ni", "Ni", "Ni", "Ni", "Ni", "Ni", "Ni", "Ni", "Ni", "Ni", "Ni", "Ni", "Ni", "Ni", "Ni", "Ni", "Ni", "Ni", "Ni", "Ni", "Ni", "Ni", "Ni", "Ga", "Ni", "Ni", "Ni", "Ni", "Ni", "Ni", "Ni", "Ni", "Ni", "Ni", "Ni", "Ni", "Ni", "Ni", "Ni", "Ni", "Ni"], "cell": [[7.378801, -2.4596, 0.0], [2.4596, 7.378801, 0.0], [0.0, 0.0, 17.910358]], "positions": [[7.421961, 2.4523, 14.503547], [2.380411, 2.44393, 14.496265], [2.450273, 4.857969, 14.493051], [4.909697, 2.472229, 14.285576], [7.358456, 0.056368, 14.499003], [8.613024, 3.697281, 16.173108], [3.686883, 3.671407, 16.172589], [6.125431, 1.244696, 16.176945], [1.199904, 1.21588, 16.178051], [8.597642, 1.225598, 16.235528], [7.3668, -2.461304, 0.017964], [7.354693, -0.010313, 0.01842], [7.360529, 2.471652, 0.017968], [2.459146, 2.446119, 0.017468], [2.460757, 4.926534, 0.017782], [1.204568, 1.219478, 1.769342], [8.601217, 1.228364, 1.708871], [8.61558, 3.701662, 1.773253], [3.689863, 3.673124, 1.773498], [6.126642, 1.246291, 1.769023], [2.391048, 2.452846, 3.453809], [2.453605, 4.864761, 3.44755], [7.375521, -2.44917, 3.662833], [7.366453, 0.062022, 3.442102], [7.425986, 2.458631, 3.438565], [2.755649, 5.722354, 12.414622], [7.114319, -0.750694, 12.400326], [6.61887, 2.804389, 12.413657], [8.604536, 1.254744, 12.625815], [3.257552, 2.244167, 12.418342], [6.914853, 1.035718, 10.724529], [1.471187, 2.028922, 10.724581], [8.386295, 2.969151, 10.726357], [2.941128, 3.957427, 10.724209], [7.407047, -2.435095, 10.663108], [8.620204, 1.26637, 8.963635], [3.196581, 2.253539, 8.955765], [2.724626, 5.67216, 8.962283], [7.144719, -0.688795, 8.963856], [6.674653, 2.750385, 8.963124], [2.944542, 3.969581, 7.203257], [4.936359, 2.493206, 7.268872], [6.926861, 1.026471, 7.201387], [1.484051, 2.020804, 7.209536], [8.38361, 2.967139, 7.203842], [7.110382, -0.751771, 5.534965], [6.610184, 2.784297, 5.524683], [8.613619, 1.255864, 5.313532], [3.25554, 2.213357, 5.536944], [2.758479, 5.730819, 5.523601], [2.50548, -0.005601, 14.50881], [7.311539, 4.903615, 14.490777], [4.906249, -0.057089, 14.501062], [7.366218, -2.45696, 14.289826], [4.903201, 4.976712, 14.500977], [3.694068, 1.240476, 16.173049], [6.146656, -1.248426, 16.173736], [3.665567, 6.161434, 16.176168], [6.121309, 3.676619, 16.176099], [3.68046, -1.236264, 16.236769], [4.907317, 2.458636, 0.017911], [4.895305, 4.908506, 0.018277], [2.441583, 0.011482, 0.016992], [7.378336, 4.905264, 0.018788], [4.92049, 0.007564, 0.017387], [6.122778, 3.679243, 1.769976], [3.681889, -1.230433, 1.709782], [3.696087, 1.241666, 1.773167], [6.149318, -1.246043, 1.77368], [3.66834, 6.166052, 1.769016], [7.310121, 4.911523, 3.453332], [4.9143, -0.054749, 3.450479], [4.913653, 2.46973, 3.662235], [4.90653, 4.982198, 3.443756], [2.508221, 0.000725, 3.441438], [5.256966, 0.830249, 12.440794], [4.656418, 4.174167, 12.398314], [1.668998, 0.320689, 12.43309], [3.706169, -1.225659, 12.644847], [8.189001, 4.676335, 12.404025], [4.449846, 5.930254, 10.72605], [6.414153, 4.490882, 10.721418], [3.474023, 0.498955, 10.748639], [5.429728, -0.960373, 10.725162], [4.948837, 2.511097, 10.663182], [3.70957, -1.204967, 8.953812], [8.124858, 4.702797, 8.964772], [5.198119, 0.764145, 8.953363], [4.683374, 4.230731, 8.963516], [1.742426, 0.282344, 8.950121], [5.407258, -0.955371, 7.207868], [7.387878, -2.42887, 7.264417], [4.460237, 5.942706, 7.205878], [6.405167, 4.474307, 7.206894], [3.465301, 0.507192, 7.206575], [4.650126, 4.166749, 5.536117], [1.690976, 0.320642, 5.529593], [3.696493, -1.204169, 5.317582], [8.177053, 4.674354, 5.533812], [5.218767, 0.813871, 5.527472]]}, "relaxed_by_dft_angstrom": {"symbols": ["Ni", "Ni", "Ni", "Ni", "Ni", "Ni", "Ni", "Ni", "Ni", "Ni", "Ni", "Ni", "Ni", "Ni", "Ni", "Ni", "Ni", "Ni", "Ni", "Ni", "Ni", "Ni", "Ni", "Ni", "Ni", "Ni", "Ni", "Ni", "Ni", "Ni", "Ni", "Ni", "Ni", "Ni", "Ni", "Ni", "Ni", "Ni", "Ni", "Ni", "Ni", "Ni", "Ni", "Ni", "Ni", "Ni", "Ni", "Ni", "Ni", "Ni", "Ni", "Ni", "Ni", "Ni", "Ni", "Ni", "Ni", "Ni", "Ni", "Ni", "Ni", "Ni", "Ni", "Ni", "Ni", "Ni", "Ni", "Ni", "Ni", "Ni", "Ni", "Ni", "Ni", "Ni", "Ni", "Ni", "Ni", "Ni", "Ni", "Ni", "Ni", "Ni", "Ga", "Ni", "Ni", "Ni", "Ni", "Ni", "Ni", "Ni", "Ni", "Ni", "Ni", "Ni", "Ni", "Ni", "Ni", "Ni", "Ni", "Ni"], "cell": [[7.378801, -2.4596, 0.0], [2.4596, 7.378801, 0.0], [0.0, 0.0, 17.910358]], "positions": [[7.421248, 2.449982, 14.504193], [2.379768, 2.43454, 14.495502], [2.451553, 4.852795, 14.490722], [4.907879, 2.469688, 14.284544], [7.359847, 0.054858, 14.500763], [8.612837, 3.694345, 16.172128], [3.685327, 3.667748, 16.171836], [6.125864, 1.243063, 16.177567], [1.19844, 1.21122, 16.177948], [8.598756, 1.222122, 16.234742], [7.366087, -2.463995, 0.017683], [7.353637, -0.012984, 0.018117], [7.359929, 2.469883, 0.017444], [2.457941, 2.443111, 0.017451], [2.459249, 4.923867, 0.018195], [1.20289, 1.216722, 1.769909], [8.599949, 1.224841, 1.708671], [8.614279, 3.699135, 1.773302], [3.688391, 3.670368, 1.773903], [6.125099, 1.243913, 1.767862], [2.388356, 2.448877, 3.455552], [2.45203, 4.862416, 3.448648], [7.374762, -2.452379, 3.662304], [7.363543, 0.058597, 3.441737], [7.424725, 2.454411, 3.437548], [2.75539, 5.727368, 12.414989], [7.11368, -0.744117, 12.400327], [6.620603, 2.808928, 12.414091], [8.606568, 1.257106, 12.62412], [3.256118, 2.256291, 12.41595], [6.917931, 1.039214, 10.726862], [1.472808, 2.031179, 10.72488], [8.385046, 2.974287, 10.7257], [2.941234, 3.962808, 10.720114], [7.408416, -2.429424, 10.663151], [8.621019, 1.269665, 8.963112], [3.196647, 2.256779, 8.953772], [2.725901, 5.675448, 8.961585], [7.144821, -0.685463, 8.963858], [6.6751, 2.752502, 8.96209], [2.946387, 3.972225, 7.204202], [4.939159, 2.494714, 7.268726], [6.928087, 1.027732, 7.200782], [1.484864, 2.023917, 7.21049], [8.38396, 2.969067, 7.203581], [7.112349, -0.75043, 5.536411], [6.611661, 2.788002, 5.52403], [8.614205, 1.256669, 5.31487], [3.258995, 2.216226, 5.537376], [2.760507, 5.730819, 5.523849], [2.50486, -0.014531, 14.510871], [7.310213, 4.898958, 14.489785], [4.910004, -0.058819, 14.501157], [7.366192, -2.458748, 14.288725], [4.903196, 4.969875, 14.504645], [3.693199, 1.236296, 16.171599], [6.147249, -1.251233, 16.172121], [3.664708, 6.157485, 16.176931], [6.120385, 3.674373, 16.177274], [3.68075, -1.240554, 16.237101], [4.905826, 2.454923, 0.017493], [4.893705, 4.904856, 0.018829], [2.440695, 0.008828, 0.016399], [7.378525, 4.903132, 0.019351], [4.919678, 0.004406, 0.016078], [6.121686, 3.676859, 1.76968], [3.680599, -1.233626, 1.709459], [3.694223, 1.238629, 1.772392], [6.148038, -1.248424, 1.774471], [3.666562, 6.163668, 1.768383], [7.307953, 4.907505, 3.455646], [4.911902, -0.056942, 3.450748], [4.913004, 2.466921, 3.661198], [4.904622, 4.979317, 3.442202], [2.506352, -0.003011, 3.441053], [5.253858, 0.83669, 12.442844], [4.657881, 4.181707, 12.398105], [1.668052, 0.3294, 12.437501], [3.708515, -1.219033, 12.645024], [8.189298, 4.684747, 12.402243], [4.445813, 5.931104, 10.726159], [6.411669, 4.495105, 10.721203], [3.473184, 0.501068, 10.7511], [5.431872, -0.958299, 10.724979], [4.951692, 2.514458, 10.663845], [3.709955, -1.20173, 8.95294], [8.124312, 4.705982, 8.964729], [5.199524, 0.767872, 8.953353], [4.685466, 4.232405, 8.962187], [1.742204, 0.284452, 8.948069], [5.409217, -0.953281, 7.209964], [7.389438, -2.426755, 7.26525], [4.461796, 5.943657, 7.206768], [6.406614, 4.4761, 7.20638], [3.465665, 0.509453, 7.206148], [4.652012, 4.169286, 5.537212], [1.693736, 0.323126, 5.530476], [3.697384, -1.203414, 5.318948], [8.181137, 4.675605, 5.534971], [5.220426, 0.813299, 5.526563]]}}], "run_times": ["r²SCAN equation of state in the DFT code (1 atoms): 30 s on 16 vCPUs (AMD EPYC).", "vibrations with the learned potential PET-OMat (108 atoms): 71 s on 16 vCPUs (AMD EPYC).", "search for sites, and vibrations, with the learned potential PET-OMat, 4 runs (88 to 108 atoms): 105 to 299 s each on 16 vCPUs (AMD EPYC).", "r²SCAN relaxation, 4 runs (100 to 108 atoms): 260 to 974 s each on 16 vCPUs (AMD EPYC, Intel Xeon).", "search for the boundary's structure with the learned potential PET-OMat, 3 runs (88 to 100 atoms): 43 to 80 s each on 16 vCPUs (AMD EPYC, Intel Xeon).", "r²SCAN relaxation, 10 runs (88 to 100 atoms): 182 to 1,949 s each on 60 vCPUs (AMD EPYC)."]}